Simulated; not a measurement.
{"material": "Fe in W at 600 K", "family": "solutes at the grain boundaries of liners, plugs and other chip metals", "design": {"metal": "W", "solute": "Fe", "kelvin": 600}, "subject": "A solute's segregation to high-angle grain boundaries of a metal", "method": "The DFT code: r²SCAN with PAW at 420 eV and Gaussian smearing of 0.2 eV, extrapolated to none, with spin where the host is Co, and a starting spin on solutes that may keep one. One solute lies in a crystal of 96 to 128 atoms, or at one of three high-angle boundaries in a periodic bicrystal of 80 to 112. The learned potential PET-OMat (or PET-MAD, for Ti, and for O and F in Co, Mo and W) picks up to four sites at each, and DFT relaxes them. The boundaries' widths, the harmonic vibrations and the thermal expansion come from such a potential. White and Coghlan's isotherm combines the sites. Each energy is corrected, from DFT's stress, for the strain that the cell would release if the grain could swell or the boundary widen. The boundary's stiffness is the potential's.", "check_against_measurements": {"summary": "No usable free energy of one solute was found measured in any of these metals, so the checks are on others. On fourteen pairs in Cu, Ni, Al, Pt and Nb, the change between two solutes was 0.28 eV off, against 0.46 for predicting no change, and on ten in Fe it was 0.55 against 0.35, mostly since P and S were 1.1 and 0.7 eV too strong, with nearly every large change in the right direction. The measured values were about 0.6 of ours, so the error grows with the strength. Four pairs in hcp metals were checked, which is too few for a verdict. Ca and Y in Mg (−0.37 and −0.25 eV) were near the −0.32 and −0.27 that we derived from single boundaries' profiles (Mouhib 2024, whose own value from the peak is about −0.16, and Robson 2016). Co and Cr in Zr were too strong by 1.2 and 0.5 eV, against tracer diffusion's −0.07 and 0 (Corvalán Moya 2007), and the cause is unchecked. In an as-grown Ru film, which needn't be at equilibrium, one impurity that segregates in our calculation wasn't enriched at the boundaries (Wang and co-workers). Nothing checks the deepest site or the added volume, and the clean boundaries' energies, which the reports print, failed a check against hot metals, by threefold in W and Mo.", "properties": {"free energy of segregation to the boundaries": {"bar": "unchecked", "least_change_taken_as_resolved": "0.7 eV"}}, "failed": {"a clean boundary's energy": "an error in a change of 0.60 in the logarithm, against a bar of 0.30 and 0.50 for predicting no change"}}, "limits": "Three ordered boundaries stand for a polycrystal's. The sites fill independently, so solutes neither attract nor repel one another, beyond their own images 5 to 10 Å away. Whether the solute would dissolve or precipitate isn't tested. A site is set aside if the boundary rebuilds around it and stays so without the solute. In the small cell one grain can slide about 1 Å towards a solute. Such sites are kept, and their number is rough. A solute with no preference comes out near −0.05 eV, since the sites that are counted can make several monolayers. The boundaries in Ti, hcp Co and Au include twins or other boundaries of low energy, since some that are more general rebuild in the potential. r²SCAN in the DFT code gives hcp Co a fault of −75 mJ/m², against a measured 27 (Korner 1983), and magnetises Pd, which is held nonmagnetic here. The causes are unchecked. A solute with spin starts from one state in each cell, and no lower one is sought. In test cells of non-magnetic metals, of which only Cu's had a grain boundary, other starts lowered none by more than 0.13 eV, except Co in Au (0.7 eV). At the twist boundaries of Ti and hcp Co, the k-mesh lacks some of the cell's symmetry along its long axis, which the DFT code may warn of. The effect wasn't measured.", "values": [{"property": "volume that one dissolved atom adds", "value": -3.056, "unit": "Å³"}, {"property": "free energy of segregation to the boundaries", "value": -0.873, "unit": "eV"}, {"property": "segregation energy at the deepest site that was calculated", "value": -1.184, "unit": "eV"}], "free_energy_of_segregation_eV_by_kelvin": {"400": -0.919, "500": -0.897, "600": -0.873, "700": -0.849, "800": -0.825, "900": -0.801}, "report": "W is bcc here, with a = 3.169 Å and a bulk modulus of 320 GPa.\nIn the grain, Fe (in place of one W, 14 neighbours at 2.73–3.15 Å and the next at 4.48, +2.9 µB) changes the volume by -3.06 Å³, or -19% of one W atom's. The learned potential PET-OMat relaxed that cell, and r²SCAN relaxed it further.\nThe energy to move one Fe from the grain to each site, without vibrations, so that a negative one attracts it. The learned potential PET-OMat picked and first relaxed these sites, and r²SCAN in the DFT code relaxed them further wherever its forces asked for that. A site's number names a place in that clean boundary, and is the same for every solute in this metal. Its count can take in other sites that are nearly alike.\n  Σ3(111) tilt, clean 2.58 J/m² at 0 K:\n    -1.05 eV, counted as 5.7 sites/nm² (interstitial, 11 neighbours at 2.26–2.89 Å and the next at 3.95, +1.6 µB)\n    -0.95 eV, counted as 11.5 sites/nm² (in place of one W, 0.1 Å from site 1, with like sites only 2.49 Å apart, 11 neighbours at 2.40–2.97 Å and the next at 4.17, +2.0 µB)\n  Σ5(310) tilt, clean 2.38 J/m² at 0 K:\n    -0.41 eV, counted as 12.6 sites/nm² (in place of one W, 0.1 Å from site 1, with like sites only 2.57 Å apart, 6 neighbours at 2.51–2.69 Å and the next at 3.02, +2.6 µB)\n    -0.12 eV, counted as 6.3 sites/nm² (interstitial, 9 neighbours at 2.27–2.87 Å and the next at 3.77, +0.2 µB)\n  Σ5(210) tilt, clean 2.93 J/m² at 0 K:\n    -1.18 eV, counted as 4.5 sites/nm² (interstitial, 10 neighbours at 2.38–3.04 Å and the next at 3.98, +0.9 µB)\n    -0.92 eV, counted as 4.5 sites/nm² (in place of one W, 0.1 Å from site 2, 12 neighbours at 2.48–3.19 Å and the next at 4.06, +2.4 µB)\n    -0.66 eV, counted as 4.5 sites/nm² (in place of one W, 0.2 Å from site 4, 12 neighbours at 2.46–3.23 Å and the next at 4.01, +2.5 µB)\n    Sites set aside, since the metal stayed rebuilt in the potential once the solute was gone: 2.\nTo the three boundaries together, at 600 K and a quarter of a monolayer, the free energy of segregation is -0.87 eV. It would be -0.97 without the vibrations and thermal expansion, which are the learned potential's, on the structures that it relaxed.", "cells": [{"cell": "clean grain", "k_mesh": [6, 6, 6], "energy_eV": -1330853.9643856292, "stress_GPa": [[0.0317, 0.0, -0.0], [0.0, 0.0317, 0.0], [-0.0, 0.0, 0.0317]], "total_site_moment_bohr_magnetons": 0.0, "start_made_by": "the ideal lattice", "start_angstrom": {"symbols": ["W", "W", "W", "W", "W", "W", "W", "W", "W", "W", "W", "W", "W", "W", "W", "W", "W", "W", "W", "W", "W", "W", "W", "W", "W", "W", "W", "W", "W", "W", "W", "W", "W", "W", "W", "W", "W", "W", "W", "W", "W", "W", "W", "W", "W", "W", "W", "W", "W", "W", "W", "W", "W", "W", "W", "W", "W", "W", "W", "W", "W", "W", "W", "W", "W", "W", "W", "W", "W", "W", "W", "W", "W", "W", "W", "W", "W", "W", "W", "W", "W", "W", "W", "W", "W", "W", "W", "W", "W", "W", "W", "W", "W", "W", "W", "W", "W", "W", "W", "W", "W", "W", "W", "W", "W", "W", "W", "W", "W", "W", "W", "W", "W", "W", "W", "W", "W", "W", "W", "W", "W", "W", "W", "W", "W", "W", "W", "W"], "cell": [[12.6752, 0.0, 0.0], [0.0, 12.6752, 0.0], [0.0, 0.0, 12.6752]], "positions": [[0.0, 0.0, 0.0], [1.5844, 1.5844, 1.5844], [0.0, 0.0, 3.1688], [1.5844, 1.5844, 4.7532], [0.0, 0.0, 6.3376], [1.5844, 1.5844, 7.922], [0.0, 0.0, 9.5064], [1.5844, 1.5844, 11.0908], [0.0, 3.1688, 0.0], [1.5844, 4.7532, 1.5844], [0.0, 3.1688, 3.1688], [1.5844, 4.7532, 4.7532], [0.0, 3.1688, 6.3376], [1.5844, 4.7532, 7.922], [0.0, 3.1688, 9.5064], [1.5844, 4.7532, 11.0908], [0.0, 6.3376, 0.0], [1.5844, 7.922, 1.5844], [0.0, 6.3376, 3.1688], [1.5844, 7.922, 4.7532], [0.0, 6.3376, 6.3376], [1.5844, 7.922, 7.922], [0.0, 6.3376, 9.5064], [1.5844, 7.922, 11.0908], [0.0, 9.5064, 0.0], [1.5844, 11.0908, 1.5844], [0.0, 9.5064, 3.1688], [1.5844, 11.0908, 4.7532], [0.0, 9.5064, 6.3376], [1.5844, 11.0908, 7.922], [0.0, 9.5064, 9.5064], [1.5844, 11.0908, 11.0908], [3.1688, 0.0, 0.0], [4.7532, 1.5844, 1.5844], [3.1688, 0.0, 3.1688], [4.7532, 1.5844, 4.7532], [3.1688, 0.0, 6.3376], [4.7532, 1.5844, 7.922], [3.1688, 0.0, 9.5064], [4.7532, 1.5844, 11.0908], [3.1688, 3.1688, 0.0], [4.7532, 4.7532, 1.5844], [3.1688, 3.1688, 3.1688], [4.7532, 4.7532, 4.7532], [3.1688, 3.1688, 6.3376], [4.7532, 4.7532, 7.922], [3.1688, 3.1688, 9.5064], [4.7532, 4.7532, 11.0908], [3.1688, 6.3376, 0.0], [4.7532, 7.922, 1.5844], [3.1688, 6.3376, 3.1688], [4.7532, 7.922, 4.7532], [3.1688, 6.3376, 6.3376], [4.7532, 7.922, 7.922], [3.1688, 6.3376, 9.5064], [4.7532, 7.922, 11.0908], [3.1688, 9.5064, 0.0], [4.7532, 11.0908, 1.5844], [3.1688, 9.5064, 3.1688], [4.7532, 11.0908, 4.7532], [3.1688, 9.5064, 6.3376], [4.7532, 11.0908, 7.922], [3.1688, 9.5064, 9.5064], [4.7532, 11.0908, 11.0908], [6.3376, 0.0, 0.0], [7.922, 1.5844, 1.5844], [6.3376, 0.0, 3.1688], [7.922, 1.5844, 4.7532], [6.3376, 0.0, 6.3376], [7.922, 1.5844, 7.922], [6.3376, 0.0, 9.5064], [7.922, 1.5844, 11.0908], [6.3376, 3.1688, 0.0], [7.922, 4.7532, 1.5844], [6.3376, 3.1688, 3.1688], [7.922, 4.7532, 4.7532], [6.3376, 3.1688, 6.3376], [7.922, 4.7532, 7.922], [6.3376, 3.1688, 9.5064], [7.922, 4.7532, 11.0908], [6.3376, 6.3376, 0.0], [7.922, 7.922, 1.5844], [6.3376, 6.3376, 3.1688], [7.922, 7.922, 4.7532], [6.3376, 6.3376, 6.3376], [7.922, 7.922, 7.922], [6.3376, 6.3376, 9.5064], [7.922, 7.922, 11.0908], [6.3376, 9.5064, 0.0], [7.922, 11.0908, 1.5844], [6.3376, 9.5064, 3.1688], [7.922, 11.0908, 4.7532], [6.3376, 9.5064, 6.3376], [7.922, 11.0908, 7.922], [6.3376, 9.5064, 9.5064], [7.922, 11.0908, 11.0908], [9.5064, 0.0, 0.0], [11.0908, 1.5844, 1.5844], [9.5064, 0.0, 3.1688], [11.0908, 1.5844, 4.7532], [9.5064, 0.0, 6.3376], [11.0908, 1.5844, 7.922], [9.5064, 0.0, 9.5064], [11.0908, 1.5844, 11.0908], [9.5064, 3.1688, 0.0], [11.0908, 4.7532, 1.5844], [9.5064, 3.1688, 3.1688], [11.0908, 4.7532, 4.7532], [9.5064, 3.1688, 6.3376], [11.0908, 4.7532, 7.922], [9.5064, 3.1688, 9.5064], [11.0908, 4.7532, 11.0908], [9.5064, 6.3376, 0.0], [11.0908, 7.922, 1.5844], [9.5064, 6.3376, 3.1688], [11.0908, 7.922, 4.7532], [9.5064, 6.3376, 6.3376], [11.0908, 7.922, 7.922], [9.5064, 6.3376, 9.5064], [11.0908, 7.922, 11.0908], [9.5064, 9.5064, 0.0], [11.0908, 11.0908, 1.5844], [9.5064, 9.5064, 3.1688], [11.0908, 11.0908, 4.7532], [9.5064, 9.5064, 6.3376], [11.0908, 11.0908, 7.922], [9.5064, 9.5064, 9.5064], [11.0908, 11.0908, 11.0908]]}, "relaxed_by_dft_angstrom": {"symbols": ["W", "W", "W", "W", "W", "W", "W", "W", "W", "W", "W", "W", "W", "W", "W", "W", "W", "W", "W", "W", "W", "W", "W", "W", "W", "W", "W", "W", "W", "W", "W", "W", "W", "W", "W", "W", "W", "W", "W", "W", "W", "W", "W", "W", "W", "W", "W", "W", "W", "W", "W", "W", "W", "W", "W", "W", "W", "W", "W", "W", "W", "W", "W", "W", "W", "W", "W", "W", "W", "W", "W", "W", "W", "W", "W", "W", "W", "W", "W", "W", "W", "W", "W", "W", "W", "W", "W", "W", "W", "W", "W", "W", "W", "W", "W", "W", "W", "W", "W", "W", "W", "W", "W", "W", "W", "W", "W", "W", "W", "W", "W", "W", "W", "W", "W", "W", "W", "W", "W", "W", "W", "W", "W", "W", "W", "W", "W", "W"], "cell": [[12.6752, 0.0, 0.0], [0.0, 12.6752, 0.0], [0.0, 0.0, 12.6752]], "positions": [[-0.0, -0.0, -0.0], [1.5844, 1.5844, 1.5844], [-0.0, -0.0, 3.1688], [1.5844, 1.5844, 4.7532], [-0.0, -0.0, 6.3376], [1.5844, 1.5844, 7.922], [-0.0, -0.0, 9.5064], [1.5844, 1.5844, 11.0908], [-0.0, 3.1688, -0.0], [1.5844, 4.7532, 1.5844], [-0.0, 3.1688, 3.1688], [1.5844, 4.7532, 4.7532], [-0.0, 3.1688, 6.3376], [1.5844, 4.7532, 7.922], [-0.0, 3.1688, 9.5064], [1.5844, 4.7532, 11.0908], [-0.0, 6.3376, -0.0], [1.5844, 7.922, 1.5844], [-0.0, 6.3376, 3.1688], [1.5844, 7.922, 4.7532], [-0.0, 6.3376, 6.3376], [1.5844, 7.922, 7.922], [-0.0, 6.3376, 9.5064], [1.5844, 7.922, 11.0908], [-0.0, 9.5064, -0.0], [1.5844, 11.0908, 1.5844], [-0.0, 9.5064, 3.1688], [1.5844, 11.0908, 4.7532], [-0.0, 9.5064, 6.3376], [1.5844, 11.0908, 7.922], [-0.0, 9.5064, 9.5064], [1.5844, 11.0908, 11.0908], [3.1688, -0.0, -0.0], [4.7532, 1.5844, 1.5844], [3.1688, -0.0, 3.1688], [4.7532, 1.5844, 4.7532], [3.1688, -0.0, 6.3376], [4.7532, 1.5844, 7.922], [3.1688, -0.0, 9.5064], [4.7532, 1.5844, 11.0908], [3.1688, 3.1688, -0.0], [4.7532, 4.7532, 1.5844], [3.1688, 3.1688, 3.1688], [4.7532, 4.7532, 4.7532], [3.1688, 3.1688, 6.3376], [4.7532, 4.7532, 7.922], [3.1688, 3.1688, 9.5064], [4.7532, 4.7532, 11.0908], [3.1688, 6.3376, -0.0], [4.7532, 7.922, 1.5844], [3.1688, 6.3376, 3.1688], [4.7532, 7.922, 4.7532], [3.1688, 6.3376, 6.3376], [4.7532, 7.922, 7.922], [3.1688, 6.3376, 9.5064], [4.7532, 7.922, 11.0908], [3.1688, 9.5064, -0.0], [4.7532, 11.0908, 1.5844], [3.1688, 9.5064, 3.1688], [4.7532, 11.0908, 4.7532], [3.1688, 9.5064, 6.3376], [4.7532, 11.0908, 7.922], [3.1688, 9.5064, 9.5064], [4.7532, 11.0908, 11.0908], [6.3376, -0.0, -0.0], [7.922, 1.5844, 1.5844], [6.3376, -0.0, 3.1688], [7.922, 1.5844, 4.7532], [6.3376, -0.0, 6.3376], [7.922, 1.5844, 7.922], [6.3376, -0.0, 9.5064], [7.922, 1.5844, 11.0908], [6.3376, 3.1688, -0.0], [7.922, 4.7532, 1.5844], [6.3376, 3.1688, 3.1688], [7.922, 4.7532, 4.7532], [6.3376, 3.1688, 6.3376], [7.922, 4.7532, 7.922], [6.3376, 3.1688, 9.5064], [7.922, 4.7532, 11.0908], [6.3376, 6.3376, -0.0], [7.922, 7.922, 1.5844], [6.3376, 6.3376, 3.1688], [7.922, 7.922, 4.7532], [6.3376, 6.3376, 6.3376], [7.922, 7.922, 7.922], [6.3376, 6.3376, 9.5064], [7.922, 7.922, 11.0908], [6.3376, 9.5064, -0.0], [7.922, 11.0908, 1.5844], [6.3376, 9.5064, 3.1688], [7.922, 11.0908, 4.7532], [6.3376, 9.5064, 6.3376], [7.922, 11.0908, 7.922], [6.3376, 9.5064, 9.5064], [7.922, 11.0908, 11.0908], [9.5064, -0.0, -0.0], [11.0908, 1.5844, 1.5844], [9.5064, -0.0, 3.1688], [11.0908, 1.5844, 4.7532], [9.5064, -0.0, 6.3376], [11.0908, 1.5844, 7.922], [9.5064, -0.0, 9.5064], [11.0908, 1.5844, 11.0908], [9.5064, 3.1688, -0.0], [11.0908, 4.7532, 1.5844], [9.5064, 3.1688, 3.1688], [11.0908, 4.7532, 4.7532], [9.5064, 3.1688, 6.3376], [11.0908, 4.7532, 7.922], [9.5064, 3.1688, 9.5064], [11.0908, 4.7532, 11.0908], [9.5064, 6.3376, -0.0], [11.0908, 7.922, 1.5844], [9.5064, 6.3376, 3.1688], [11.0908, 7.922, 4.7532], [9.5064, 6.3376, 6.3376], [11.0908, 7.922, 7.922], [9.5064, 6.3376, 9.5064], [11.0908, 7.922, 11.0908], [9.5064, 9.5064, -0.0], [11.0908, 11.0908, 1.5844], [9.5064, 9.5064, 3.1688], [11.0908, 11.0908, 4.7532], [9.5064, 9.5064, 6.3376], [11.0908, 11.0908, 7.922], [9.5064, 9.5064, 9.5064], [11.0908, 11.0908, 11.0908]]}}, {"cell": "grain with one Fe", "site": "in place of one W, 14 neighbours at 2.73–3.15 Å and the next at 4.48, +2.9 µB", "energy_from_the_grain_eV": 0.0, "dft_version": "0.2.0", "k_mesh": [6, 6, 6], "energy_eV": -1324941.784931106, "stress_GPa": [[0.5116, 0.0, -0.0], [0.0, 0.5116, -0.0], [-0.0, -0.0, 0.5116]], "total_site_moment_bohr_magnetons": 3.19, "start_made_by": "relaxation in the learned potential PET-OMat", "start_angstrom": {"symbols": ["Fe", "W", "W", "W", "W", "W", "W", "W", "W", "W", "W", "W", "W", "W", "W", "W", "W", "W", "W", "W", "W", "W", "W", "W", "W", "W", "W", "W", "W", "W", "W", "W", "W", "W", "W", "W", "W", "W", "W", "W", "W", "W", "W", "W", "W", "W", "W", "W", "W", "W", "W", "W", "W", "W", "W", "W", "W", "W", "W", "W", "W", "W", "W", "W", "W", "W", "W", "W", "W", "W", "W", "W", "W", "W", "W", "W", "W", "W", "W", "W", "W", "W", "W", "W", "W", "W", "W", "W", "W", "W", "W", "W", "W", "W", "W", "W", "W", "W", "W", "W", "W", "W", "W", "W", "W", "W", "W", "W", "W", "W", "W", "W", "W", "W", "W", "W", "W", "W", "W", "W", "W", "W", "W", "W", "W", "W", "W", "W"], "cell": [[12.6752, 0.0, 0.0], [0.0, 12.6752, 0.0], [0.0, 0.0, 12.6752]], "positions": [[0.000457, 0.001355, 0.004553], [1.574547, 1.575446, 1.578643], [0.000457, 0.001355, 3.142307], [1.583268, 1.584166, 4.754558], [0.000457, 0.001355, 6.342153], [1.583268, 1.584166, 7.929748], [0.000457, 0.001355, 9.541999], [1.574547, 1.575446, 11.105663], [0.000457, 3.139109, 0.004553], [1.583268, 4.75136, 1.587364], [0.000457, 3.164702, 3.167899], [1.583499, 4.752731, 4.755928], [0.000457, 3.167957, 6.342153], [1.583499, 4.752731, 7.928378], [0.000457, 3.164702, 9.516407], [1.583268, 4.75136, 11.096942], [0.000457, 6.338955, 0.004553], [1.583268, 7.92655, 1.587364], [0.000457, 6.338955, 3.171155], [1.583499, 7.92518, 4.755928], [0.000457, 6.338955, 6.342153], [1.583499, 7.92518, 7.928378], [0.000457, 6.338955, 9.513151], [1.583268, 7.92655, 11.096942], [0.000457, 9.538802, 0.004553], [1.574547, 11.102465, 1.578643], [0.000457, 9.513209, 3.167899], [1.583268, 11.093744, 4.754558], [0.000457, 9.509953, 6.342153], [1.583268, 11.093744, 7.929748], [0.000457, 9.513209, 9.516407], [1.574547, 11.102465, 11.105663], [3.138211, 0.001355, 0.004553], [4.750462, 1.584166, 1.587364], [3.163803, 0.001355, 3.167899], [4.751832, 1.584398, 4.755928], [3.167059, 0.001355, 6.342153], [4.751832, 1.584398, 7.928378], [3.163803, 0.001355, 9.516407], [4.750462, 1.584166, 11.096942], [3.163803, 3.164702, 0.004553], [4.751832, 4.752731, 1.587595], [3.167859, 3.168757, 3.171955], [4.752515, 4.753414, 4.756611], [3.167938, 3.168837, 6.342153], [4.752515, 4.753414, 7.927695], [3.167859, 3.168757, 9.512351], [4.751832, 4.752731, 11.096711], [3.167059, 6.338955, 0.004553], [4.751832, 7.92518, 1.587595], [3.167938, 6.338955, 3.172034], [4.752515, 7.924497, 4.756611], [3.169152, 6.338955, 6.342153], [4.752515, 7.924497, 7.927695], [3.167938, 6.338955, 9.512272], [4.751832, 7.92518, 11.096711], [3.163803, 9.513209, 0.004553], [4.750462, 11.093744, 1.587364], [3.167859, 9.509154, 3.171955], [4.751832, 11.093513, 4.755928], [3.167938, 9.509074, 6.342153], [4.751832, 11.093513, 7.928378], [3.167859, 9.509154, 9.512351], [4.750462, 11.093744, 11.096942], [6.338057, 0.001355, 0.004553], [7.925652, 1.584166, 1.587364], [6.338057, 0.001355, 3.171155], [7.924282, 1.584398, 4.755928], [6.338057, 0.001355, 6.342153], [7.924282, 1.584398, 7.928378], [6.338057, 0.001355, 9.513151], [7.925652, 1.584166, 11.096942], [6.338057, 3.167957, 0.004553], [7.924282, 4.752731, 1.587595], [6.338057, 3.168837, 3.172034], [7.923599, 4.753414, 4.756611], [6.338057, 3.170051, 6.342153], [7.923599, 4.753414, 7.927695], [6.338057, 3.168837, 9.512272], [7.924282, 4.752731, 11.096711], [6.338057, 6.338955, 0.004553], [7.924282, 7.92518, 1.587595], [6.338057, 6.338955, 3.173248], [7.923599, 7.924497, 4.756611], [6.338057, 6.338955, 6.342153], [7.923599, 7.924497, 7.927695], [6.338057, 6.338955, 9.511058], [7.924282, 7.92518, 11.096711], [6.338057, 9.509953, 0.004553], [7.925652, 11.093744, 1.587364], [6.338057, 9.509074, 3.172034], [7.924282, 11.093513, 4.755928], [6.338057, 9.50786, 6.342153], [7.924282, 11.093513, 7.928378], [6.338057, 9.509074, 9.512272], [7.925652, 11.093744, 11.096942], [9.537904, 0.001355, 0.004553], [11.101567, 1.575446, 1.578643], [9.512311, 0.001355, 3.167899], [11.092846, 1.584166, 4.754558], [9.509055, 0.001355, 6.342153], [11.092846, 1.584166, 7.929748], [9.512311, 0.001355, 9.516407], [11.101567, 1.575446, 11.105663], [9.512311, 3.164702, 0.004553], [11.092846, 4.75136, 1.587364], [9.508255, 3.168757, 3.171955], [11.092615, 4.752731, 4.755928], [9.508176, 3.168837, 6.342153], [11.092615, 4.752731, 7.928378], [9.508255, 3.168757, 9.512351], [11.092846, 4.75136, 11.096942], [9.509055, 6.338955, 0.004553], [11.092846, 7.92655, 1.587364], [9.508176, 6.338955, 3.172034], [11.092615, 7.92518, 4.755928], [9.506962, 6.338955, 6.342153], [11.092615, 7.92518, 7.928378], [9.508176, 6.338955, 9.512272], [11.092846, 7.92655, 11.096942], [9.512311, 9.513209, 0.004553], [11.101567, 11.102465, 1.578643], [9.508255, 9.509154, 3.171955], [11.092846, 11.093744, 4.754558], [9.508176, 9.509074, 6.342153], [11.092846, 11.093744, 7.929748], [9.508255, 9.509154, 9.512351], [11.101567, 11.102465, 11.105663]]}, "relaxed_by_dft_angstrom": {"symbols": ["Fe", "W", "W", "W", "W", "W", "W", "W", "W", "W", "W", "W", "W", "W", "W", "W", "W", "W", "W", "W", "W", "W", "W", "W", "W", "W", "W", "W", "W", "W", "W", "W", "W", "W", "W", "W", "W", "W", "W", "W", "W", "W", "W", "W", "W", "W", "W", "W", "W", "W", "W", "W", "W", "W", "W", "W", "W", "W", "W", "W", "W", "W", "W", "W", "W", "W", "W", "W", "W", "W", "W", "W", "W", "W", "W", "W", "W", "W", "W", "W", "W", "W", "W", "W", "W", "W", "W", "W", "W", "W", "W", "W", "W", "W", "W", "W", "W", "W", "W", "W", "W", "W", "W", "W", "W", "W", "W", "W", "W", "W", "W", "W", "W", "W", "W", "W", "W", "W", "W", "W", "W", "W", "W", "W", "W", "W", "W", "W"], "cell": [[12.6752, 0.0, 0.0], [0.0, 12.6752, 0.0], [0.0, 0.0, 12.6752]], "positions": [[0.000457, 0.001355, 0.004553], [1.579292, 1.580191, 1.583388], [0.000457, 0.001355, 3.149994], [1.584166, 1.585065, 4.757497], [0.000457, 0.001355, 6.342153], [1.584166, 1.585065, 7.926809], [0.000457, 0.001355, 9.534312], [1.579292, 1.580191, 11.100918], [0.000457, 3.146796, 0.004553], [1.584166, 4.7543, 1.588262], [0.000457, 3.167113, 3.170311], [1.583926, 4.753523, 4.756721], [0.000457, 3.169085, 6.342153], [1.583926, 4.753523, 7.927585], [0.000457, 3.167113, 9.513995], [1.584166, 4.7543, 11.096044], [0.000457, 6.338955, 0.004553], [1.584166, 7.923611, 1.588262], [0.000457, 6.338955, 3.172283], [1.583926, 7.924388, 4.756721], [0.000457, 6.338955, 6.342153], [1.583926, 7.924388, 7.927585], [0.000457, 6.338955, 9.512023], [1.584166, 7.923611, 11.096044], [0.000457, 9.531114, 0.004553], [1.579292, 11.09772, 1.583388], [0.000457, 9.510798, 3.170311], [1.584166, 11.092846, 4.757497], [0.000457, 9.508826, 6.342153], [1.584166, 11.092846, 7.926809], [0.000457, 9.510798, 9.513995], [1.579292, 11.09772, 11.100918], [3.145898, 0.001355, 0.004553], [4.753401, 1.585065, 1.588262], [3.166215, 0.001355, 3.170311], [4.752625, 1.584824, 4.756721], [3.168187, 0.001355, 6.342153], [4.752625, 1.584824, 7.927585], [3.166215, 0.001355, 9.513995], [4.753401, 1.585065, 11.096044], [3.166215, 3.167113, 0.004553], [4.752625, 4.753523, 1.588022], [3.168079, 3.168977, 3.172175], [4.752758, 4.753656, 4.756854], [3.168589, 3.169488, 6.342153], [4.752758, 4.753656, 7.927452], [3.168079, 3.168977, 9.512131], [4.752625, 4.753523, 11.096284], [3.168187, 6.338955, 0.004553], [4.752625, 7.924388, 1.588022], [3.168589, 6.338955, 3.172685], [4.752758, 7.924255, 4.756854], [3.168989, 6.338955, 6.342153], [4.752758, 7.924255, 7.927452], [3.168589, 6.338955, 9.511621], [4.752625, 7.924388, 11.096284], [3.166215, 9.510798, 0.004553], [4.753401, 11.092846, 1.588262], [3.168079, 9.508933, 3.172175], [4.752625, 11.093086, 4.756721], [3.168589, 9.508423, 6.342153], [4.752625, 11.093086, 7.927585], [3.168079, 9.508933, 9.512131], [4.753401, 11.092846, 11.096044], [6.338057, 0.001355, 0.004553], [7.922713, 1.585065, 1.588262], [6.338057, 0.001355, 3.172283], [7.923489, 1.584824, 4.756721], [6.338057, 0.001355, 6.342153], [7.923489, 1.584824, 7.927585], [6.338057, 0.001355, 9.512023], [7.922713, 1.585065, 11.096044], [6.338057, 3.169085, 0.004553], [7.923489, 4.753523, 1.588022], [6.338057, 3.169488, 3.172685], [7.923356, 4.753656, 4.756854], [6.338057, 3.169887, 6.342153], [7.923356, 4.753656, 7.927452], [6.338057, 3.169488, 9.511621], [7.923489, 4.753523, 11.096284], [6.338057, 6.338955, 0.004553], [7.923489, 7.924388, 1.588022], [6.338057, 6.338955, 3.173085], [7.923356, 7.924255, 4.756854], [6.338057, 6.338955, 6.342153], [7.923356, 7.924255, 7.927452], [6.338057, 6.338955, 9.511221], [7.923489, 7.924388, 11.096284], [6.338057, 9.508826, 0.004553], [7.922713, 11.092846, 1.588262], [6.338057, 9.508423, 3.172685], [7.923489, 11.093086, 4.756721], [6.338057, 9.508023, 6.342153], [7.923489, 11.093086, 7.927585], [6.338057, 9.508423, 9.511621], [7.922713, 11.092846, 11.096044], [9.530216, 0.001355, 0.004553], [11.096822, 1.580191, 1.583388], [9.509899, 0.001355, 3.170311], [11.091948, 1.585065, 4.757497], [9.507927, 0.001355, 6.342153], [11.091948, 1.585065, 7.926809], [9.509899, 0.001355, 9.513995], [11.096822, 1.580191, 11.100918], [9.509899, 3.167113, 0.004553], [11.091948, 4.7543, 1.588262], [9.508035, 3.168977, 3.172175], [11.092188, 4.753523, 4.756721], [9.507525, 3.169488, 6.342153], [11.092188, 4.753523, 7.927585], [9.508035, 3.168977, 9.512131], [11.091948, 4.7543, 11.096044], [9.507927, 6.338955, 0.004553], [11.091948, 7.923611, 1.588262], [9.507525, 6.338955, 3.172685], [11.092188, 7.924388, 4.756721], [9.507125, 6.338955, 6.342153], [11.092188, 7.924388, 7.927585], [9.507525, 6.338955, 9.511621], [11.091948, 7.923611, 11.096044], [9.509899, 9.510798, 0.004553], [11.096822, 11.09772, 1.583388], [9.508035, 9.508933, 3.172175], [11.091948, 11.092846, 4.757497], [9.507525, 9.508423, 6.342153], [11.091948, 11.092846, 7.926809], [9.508035, 9.508933, 9.512131], [11.096822, 11.09772, 11.100918]]}}, {"cell": "clean Σ3(111) tilt boundary", "k_mesh": [5, 5, 2], "energy_eV": -998118.0298213629, "stress_GPa": [[3.2011, 0.0045, -0.0], [0.0045, 3.2063, 0.0], [-0.0, 0.0, 0.6049]], "total_site_moment_bohr_magnetons": 0.0, "start_made_by": "relaxation in the learned potential PET-OMat", "start_angstrom": {"symbols": ["W", "W", "W", "W", "W", "W", "W", "W", "W", "W", "W", "W", "W", "W", "W", "W", "W", "W", "W", "W", "W", "W", "W", "W", "W", "W", "W", "W", "W", "W", "W", "W", "W", "W", "W", "W", "W", "W", "W", "W", "W", "W", "W", "W", "W", "W", "W", "W", "W", "W", "W", "W", "W", "W", "W", "W", "W", "W", "W", "W", "W", "W", "W", "W", "W", "W", "W", "W", "W", "W", "W", "W", "W", "W", "W", "W", "W", "W", "W", "W", "W", "W", "W", "W", "W", "W", "W", "W", "W", "W", "W", "W", "W", "W", "W", "W"], "cell": [[8.96272, -0.0, -0.0], [4.48136, 7.761943, -0.0], [-2.24068, 1.293657, 22.683283]], "positions": [[3.373783, 1.951391, 17.48035], [5.614534, 3.245007, 18.725477], [7.855053, 4.538757, 19.48855], [3.374066, 1.951228, 20.377689], [5.614447, 3.245057, 21.345914], [7.854928, 4.538829, 22.229298], [1.132801, 0.657908, 0.478503], [3.373283, 1.95168, 1.361887], [5.613664, 3.245509, 2.330112], [1.132676, 0.65798, 3.219251], [3.373195, 1.95173, 3.982324], [5.613946, 3.245346, 5.227451], [5.614208, 3.245195, 16.236951], [3.373164, 4.539063, 15.473301], [3.37325, 1.951699, 14.583852], [5.613972, 3.245331, 13.614098], [3.37338, 4.538938, 12.741907], [3.373524, 1.95154, 11.819066], [5.614205, 3.245197, 10.888735], [1.132989, 0.657799, 9.965894], [3.373757, 1.951406, 9.093703], [5.614479, 3.245039, 8.123949], [1.133206, 0.657674, 7.2345], [3.373521, 1.951542, 6.47085], [5.614463, 5.832362, 17.48035], [7.855214, 7.125979, 18.725477], [10.095733, 8.419729, 19.48855], [5.614745, 5.832199, 20.377689], [7.855127, 7.126029, 21.345914], [10.095608, 8.419801, 22.229298], [3.373481, 4.538879, 0.478503], [5.613963, 5.832651, 1.361887], [7.854344, 7.126481, 2.330112], [3.373356, 4.538952, 3.219251], [5.613875, 5.832702, 3.982324], [7.854626, 7.126318, 5.227451], [7.854888, 7.126167, 16.236951], [5.613844, 8.420034, 15.473301], [5.61393, 5.83267, 14.583852], [7.854652, 7.126303, 13.614098], [5.61406, 8.419909, 12.741907], [5.614204, 5.832512, 11.819066], [7.854885, 7.126169, 10.888735], [3.373669, 4.538771, 9.965894], [5.614437, 5.832377, 9.093703], [7.855159, 7.12601, 8.123949], [3.373886, 4.538646, 7.2345], [5.614201, 5.832514, 6.47085], [-1.107577, 1.951391, 17.48035], [1.133174, 3.245007, 18.725477], [3.373693, 4.538757, 19.48855], [-1.107294, 1.951228, 20.377689], [1.133087, 3.245057, 21.345914], [3.373568, 4.538829, 22.229298], [5.614161, 0.657908, 0.478503], [7.854642, 1.95168, 1.361887], [10.095024, 3.245509, 2.330112], [5.614036, 0.65798, 3.219251], [7.854555, 1.95173, 3.982324], [10.095306, 3.245346, 5.227451], [1.132848, 3.245195, 16.236951], [7.854524, 4.539063, 15.473301], [7.85461, 1.951699, 14.583852], [1.132612, 3.245331, 13.614098], [7.85474, 4.538938, 12.741907], [7.854884, 1.95154, 11.819066], [1.132845, 3.245197, 10.888735], [5.614349, 0.657799, 9.965894], [7.855117, 1.951406, 9.093703], [1.133119, 3.245039, 8.123949], [5.614566, 0.657674, 7.2345], [7.854881, 1.951542, 6.47085], [1.133103, 5.832362, 17.48035], [3.373854, 7.125979, 18.725477], [5.614373, 8.419729, 19.48855], [1.133386, 5.832199, 20.377689], [3.373767, 7.126029, 21.345914], [5.614248, 8.419801, 22.229298], [7.854841, 4.538879, 0.478503], [10.095322, 5.832651, 1.361887], [12.335704, 7.126481, 2.330112], [7.854716, 4.538952, 3.219251], [10.095235, 5.832702, 3.982324], [12.335986, 7.126318, 5.227451], [3.373528, 7.126167, 16.236951], [10.095204, 8.420034, 15.473301], [10.09529, 5.83267, 14.583852], [3.373292, 7.126303, 13.614098], [10.09542, 8.419909, 12.741907], [10.095564, 5.832512, 11.819066], [3.373525, 7.126169, 10.888735], [7.855029, 4.538771, 9.965894], [10.095797, 5.832377, 9.093703], [3.373799, 7.12601, 8.123949], [7.855245, 4.538646, 7.2345], [10.095561, 5.832514, 6.47085]]}, "relaxed_by_dft_angstrom": {"symbols": ["W", "W", "W", "W", "W", "W", "W", "W", "W", "W", "W", "W", "W", "W", "W", "W", "W", "W", "W", "W", "W", "W", "W", "W", "W", "W", "W", "W", "W", "W", "W", "W", "W", "W", "W", "W", "W", "W", "W", "W", "W", "W", "W", "W", "W", "W", "W", "W", "W", "W", "W", "W", "W", "W", "W", "W", "W", "W", "W", "W", "W", "W", "W", "W", "W", "W", "W", "W", "W", "W", "W", "W", "W", "W", "W", "W", "W", "W", "W", "W", "W", "W", "W", "W", "W", "W", "W", "W", "W", "W", "W", "W", "W", "W", "W", "W"], "cell": [[8.96272, 0.0, 0.0], [4.48136, 7.761943, 0.0], [-2.24068, 1.293657, 22.683283]], "positions": [[3.37345, 1.951583, 17.48807], [5.614173, 3.245215, 18.728719], [7.8549, 4.538845, 19.471028], [3.373553, 1.951524, 20.388191], [5.614162, 3.245222, 21.335154], [7.854886, 4.538853, 22.244527], [1.132843, 0.657884, 0.463274], [3.373567, 1.951516, 1.372647], [5.614177, 3.245213, 2.31961], [1.132829, 0.657892, 3.236773], [3.373556, 1.951522, 3.979082], [5.61428, 3.245154, 5.219731], [5.614155, 3.245226, 16.237531], [3.373458, 4.538893, 15.479676], [3.373469, 1.951572, 14.577424], [5.614112, 3.245251, 13.626086], [3.373487, 4.538876, 12.730171], [3.373558, 1.951521, 11.828872], [5.614171, 3.245217, 10.878929], [1.132883, 0.657861, 9.97763], [3.373617, 1.951486, 9.081715], [5.614261, 3.245165, 8.130377], [1.132911, 0.657844, 7.228125], [3.373575, 1.951511, 6.47027], [5.61413, 5.832555, 17.48807], [7.854853, 7.126187, 18.728719], [10.09558, 8.419817, 19.471028], [5.614233, 5.832495, 20.388191], [7.854842, 7.126193, 21.335154], [10.095566, 8.419825, 22.244527], [3.373523, 4.538855, 0.463274], [5.614247, 5.832487, 1.372647], [7.854857, 7.126185, 2.31961], [3.373509, 4.538863, 3.236773], [5.614236, 5.832494, 3.979082], [7.85496, 7.126125, 5.219731], [7.854835, 7.126198, 16.237531], [5.614138, 8.419864, 15.479676], [5.614149, 5.832544, 14.577424], [7.854792, 7.126222, 13.626086], [5.614167, 8.419848, 12.730171], [5.614238, 5.832492, 11.828872], [7.854851, 7.126188, 10.878929], [3.373563, 4.538832, 9.97763], [5.614297, 5.832458, 9.081715], [7.854941, 7.126136, 8.130377], [3.373591, 4.538816, 7.228125], [5.614255, 5.832483, 6.47027], [-1.10791, 1.951583, 17.48807], [1.132813, 3.245215, 18.728719], [3.37354, 4.538845, 19.471028], [-1.107807, 1.951524, 20.388191], [1.132802, 3.245222, 21.335154], [3.373526, 4.538853, 22.244527], [5.614203, 0.657884, 0.463274], [7.854927, 1.951516, 1.372647], [10.095537, 3.245213, 2.31961], [5.614189, 0.657892, 3.236773], [7.854916, 1.951522, 3.979082], [10.09564, 3.245154, 5.219731], [1.132795, 3.245226, 16.237531], [7.854818, 4.538893, 15.479676], [7.854829, 1.951572, 14.577424], [1.132752, 3.245251, 13.626086], [7.854847, 4.538876, 12.730171], [7.854918, 1.951521, 11.828872], [1.132811, 3.245217, 10.878929], [5.614243, 0.657861, 9.97763], [7.854977, 1.951486, 9.081715], [1.132901, 3.245165, 8.130377], [5.614271, 0.657844, 7.228125], [7.854935, 1.951511, 6.47027], [1.13277, 5.832555, 17.48807], [3.373493, 7.126187, 18.728719], [5.61422, 8.419817, 19.471028], [1.132873, 5.832495, 20.388191], [3.373482, 7.126193, 21.335154], [5.614206, 8.419825, 22.244527], [7.854883, 4.538855, 0.463274], [10.095607, 5.832487, 1.372647], [12.336217, 7.126185, 2.31961], [7.854869, 4.538863, 3.236773], [10.095596, 5.832494, 3.979082], [12.33632, 7.126125, 5.219731], [3.373475, 7.126198, 16.237531], [10.095498, 8.419864, 15.479676], [10.095509, 5.832544, 14.577424], [3.373432, 7.126222, 13.626086], [10.095527, 8.419848, 12.730171], [10.095598, 5.832492, 11.828872], [3.373491, 7.126188, 10.878929], [7.854923, 4.538832, 9.97763], [10.095657, 5.832458, 9.081715], [3.373581, 7.126136, 8.130377], [7.854951, 4.538816, 7.228125], [10.095615, 5.832483, 6.47027]]}}, {"cell": "Σ3(111) tilt boundary with one Fe", "site": "interstitial, 11 neighbours at 2.26–2.89 Å and the next at 3.95, +1.6 µB", "energy_from_the_grain_eV": -1.048, "dft_version": "0.2.0", "k_mesh": [5, 5, 2], "energy_eV": -1002604.1128921711, "stress_GPa": [[2.3578, 0.0049, -0.0075], [0.0049, 2.3635, 0.0043], [-0.0075, 0.0043, -2.1557]], "total_site_moment_bohr_magnetons": 1.54, "start_made_by": "relaxation in the learned potential PET-OMat", "start_angstrom": {"symbols": ["W", "W", "W", "W", "W", "W", "W", "W", "W", "W", "W", "W", "W", "W", "W", "W", "W", "W", "W", "W", "W", "W", "W", "W", "W", "W", "W", "W", "W", "W", "W", "W", "W", "W", "W", "W", "W", "W", "W", "W", "W", "W", "W", "W", "W", "W", "W", "W", "W", "W", "W", "W", "W", "W", "W", "W", "W", "W", "W", "W", "W", "W", "W", "W", "W", "W", "W", "W", "W", "W", "W", "W", "W", "W", "W", "W", "W", "W", "W", "W", "W", "W", "W", "W", "W", "W", "W", "W", "W", "W", "W", "W", "W", "W", "W", "W", "Fe"], "cell": [[8.96272, 0.0, 0.0], [4.48136, 7.761943, 0.0], [-2.24068, 1.293657, 22.683283]], "positions": [[3.386984, 1.940939, 17.507292], [5.618266, 3.23302, 18.75373], [7.859853, 4.527834, 19.492382], [3.394045, 1.949384, 20.461762], [5.617494, 3.233467, 21.372451], [7.860178, 4.527826, 22.285293], [1.130237, 0.649556, 0.516484], [3.377117, 1.948547, 1.415881], [5.618008, 3.233169, 2.357898], [1.134368, 0.647172, 3.277154], [3.377363, 1.941937, 4.007965], [5.619752, 3.232162, 5.242647], [5.621132, 3.231366, 16.252917], [3.379008, 4.525857, 15.497384], [3.397476, 1.947403, 14.546117], [5.621132, 3.231367, 13.628959], [3.379014, 4.525854, 12.728535], [3.387588, 1.941333, 11.817102], [5.621442, 3.231187, 10.87916], [1.139937, 0.643956, 9.965366], [3.381961, 1.938413, 9.085545], [5.621157, 3.231352, 8.138417], [1.138863, 0.644575, 7.23187], [3.380762, 1.93843, 6.48899], [5.6216, 5.811408, 17.507292], [7.844683, 7.122227, 18.764253], [10.099077, 8.406284, 19.492382], [5.617818, 5.801071, 20.461762], [7.868199, 7.108649, 21.384885], [10.099247, 8.406007, 22.285293], [3.377268, 4.526861, 0.499325], [5.610079, 5.81615, 1.415881], [7.858716, 7.114125, 2.377765], [3.377013, 4.527008, 3.271873], [5.615925, 5.819242, 4.007965], [7.860884, 7.112873, 5.247067], [7.848338, 7.120117, 16.241982], [5.620671, 8.406261, 15.257797], [5.621248, 5.79909, 14.546117], [7.870802, 7.107147, 13.615185], [5.621208, 8.405951, 12.64121], [5.621561, 5.810688, 11.817102], [7.868532, 7.108457, 10.872517], [3.380449, 4.525024, 9.979631], [5.621275, 5.81702, 9.085545], [7.862011, 7.112223, 8.137157], [3.379942, 4.525317, 7.238153], [5.620662, 5.818051, 6.48899], [-1.108942, 1.942346, 17.508263], [1.136875, 3.216749, 18.76423], [3.37558, 4.527835, 19.49183], [-1.12119, 1.949419, 20.461517], [1.136379, 3.244435, 21.384595], [3.375587, 4.527831, 22.285209], [5.62408, 0.649543, 0.51663], [7.858454, 1.939648, 1.410454], [10.099251, 3.233317, 2.357808], [5.619852, 0.647142, 3.277355], [7.858969, 1.93935, 4.007063], [10.101364, 3.232554, 5.242213], [1.1397, 3.217039, 16.241592], [7.86292, 4.525787, 15.497096], [7.845238, 1.947277, 14.545574], [1.140012, 3.241521, 13.615127], [7.863879, 4.525915, 12.728505], [7.855422, 1.941399, 11.816906], [1.140139, 3.238706, 10.872335], [5.621493, 0.643646, 9.979669], [7.860567, 1.938427, 9.085245], [1.13983, 3.231594, 8.136392], [5.621079, 0.644517, 7.238343], [7.860124, 1.938684, 6.488227], [1.138633, 5.819338, 17.506362], [3.391661, 7.122154, 18.76423], [5.617881, 8.407871, 19.739987], [1.136521, 5.820557, 20.411295], [3.367437, 7.108741, 21.384595], [5.617615, 8.408025, 22.378929], [7.85853, 4.519724, 0.51663], [10.106723, 5.816238, 1.416247], [12.339861, 7.114169, 2.357808], [7.858495, 4.524586, 3.277355], [10.101696, 5.81914, 4.009532], [12.341579, 7.11272, 5.242213], [3.392824, 7.119564, 16.241592], [10.102384, 8.404653, 15.497096], [10.102497, 5.818678, 14.593221], [3.371778, 7.107052, 13.615127], [10.102753, 8.403759, 12.728505], [10.102842, 5.818478, 11.831479], [3.374279, 7.10835, 10.872335], [7.862344, 4.524913, 9.979669], [10.102539, 5.818653, 9.089514], [3.380284, 7.112174, 8.136392], [7.861381, 4.524835, 7.238343], [10.101546, 5.819227, 6.491183], [5.62002, 8.406636, 17.504491]]}, "relaxed_by_dft_angstrom": {"symbols": ["W", "W", "W", "W", "W", "W", "W", "W", "W", "W", "W", "W", "W", "W", "W", "W", "W", "W", "W", "W", "W", "W", "W", "W", "W", "W", "W", "W", "W", "W", "W", "W", "W", "W", "W", "W", "W", "W", "W", "W", "W", "W", "W", "W", "W", "W", "W", "W", "W", "W", "W", "W", "W", "W", "W", "W", "W", "W", "W", "W", "W", "W", "W", "W", "W", "W", "W", "W", "W", "W", "W", "W", "W", "W", "W", "W", "W", "W", "W", "W", "W", "W", "W", "W", "W", "W", "W", "W", "W", "W", "W", "W", "W", "W", "W", "W", "Fe"], "cell": [[8.96272, 0.0, 0.0], [4.48136, 7.761943, 0.0], [-2.24068, 1.293657, 22.683283]], "positions": [[3.367349, 1.931866, 17.507339], [5.618666, 3.232789, 18.760707], [7.859909, 4.526621, 19.501242], [3.394903, 1.949072, 20.469578], [5.61857, 3.232845, 21.378387], [7.859512, 4.526972, 22.29209], [1.132301, 0.648365, 0.524643], [3.377703, 1.945593, 1.41952], [5.619032, 3.232578, 2.366774], [1.135947, 0.64626, 3.283873], [3.376928, 1.943416, 4.0152], [5.619451, 3.232336, 5.24397], [5.620554, 3.2317, 16.248274], [3.379501, 4.525572, 15.489299], [3.395102, 1.946711, 14.536213], [5.620576, 3.231687, 13.622578], [3.379496, 4.525575, 12.722352], [3.3869, 1.941837, 11.809571], [5.621009, 3.231437, 10.874074], [1.139021, 0.644485, 9.959965], [3.379945, 1.937479, 9.083494], [5.620653, 3.231642, 8.132274], [1.139055, 0.644466, 7.22325], [3.381988, 1.937429, 6.489948], [5.61964, 5.832949, 17.507339], [7.854277, 7.116687, 18.768443], [10.100156, 8.406844, 19.501242], [5.618517, 5.800483, 20.469578], [7.872867, 7.105955, 21.394581], [10.099654, 8.407012, 22.29209], [3.377765, 4.526574, 0.521132], [5.61293, 5.817119, 1.41952], [7.858953, 7.113988, 2.384922], [3.377846, 4.526528, 3.279956], [5.614427, 5.818878, 4.0152], [7.860894, 7.112867, 5.251551], [7.864053, 7.111043, 16.236669], [5.620782, 8.406197, 15.248863], [5.620661, 5.801491, 14.536213], [7.872625, 7.106094, 13.605934], [5.620702, 8.406243, 12.653642], [5.62078, 5.811032, 11.809571], [7.867542, 7.109029, 10.871114], [3.380365, 4.525073, 9.970999], [5.621077, 5.819234, 9.083494], [7.862535, 7.11192, 8.130211], [3.380223, 4.525155, 7.229018], [5.622142, 5.81749, 6.489948], [-1.09131, 1.932167, 17.506912], [1.137416, 3.226712, 18.768112], [3.377546, 4.526701, 19.501334], [-1.120506, 1.949023, 20.469509], [1.137071, 3.248852, 21.394271], [3.377291, 4.526848, 22.292066], [5.622966, 0.648395, 0.524901], [7.859028, 1.939316, 1.414563], [10.098592, 3.232654, 2.366344], [5.619146, 0.64647, 3.284549], [7.859317, 1.939149, 4.008069], [10.100661, 3.233096, 5.244867], [1.139026, 3.235043, 16.236182], [7.861619, 4.52549, 15.488947], [7.846366, 1.946626, 14.536011], [1.139413, 3.244638, 13.605956], [7.862096, 4.525458, 12.722736], [7.85484, 1.941734, 11.809663], [1.139457, 3.238356, 10.870327], [5.621399, 0.644501, 9.971777], [7.861995, 1.937603, 9.08123], [1.140067, 3.232583, 8.127762], [5.621448, 0.644341, 7.231074], [7.859949, 1.938784, 6.485359], [1.137996, 5.819705, 17.504866], [3.383305, 7.116705, 18.768112], [5.618625, 8.407442, 19.759805], [1.137188, 5.820172, 20.434623], [3.363958, 7.105934, 21.394271], [5.618536, 8.407493, 22.366103], [7.858967, 4.521263, 0.524901], [10.105145, 5.817149, 1.41942], [12.340106, 7.115071, 2.366344], [7.858725, 4.525534, 3.284549], [10.103516, 5.818089, 4.014725], [12.340759, 7.113058, 5.244867], [3.376895, 7.111144, 16.236182], [10.101991, 8.405928, 15.488947], [10.102106, 5.818903, 14.566424], [3.368779, 7.106012, 13.605956], [10.102257, 8.405531, 12.722736], [10.102337, 5.818769, 11.814653], [3.37424, 7.109115, 10.870327], [7.861556, 4.524567, 9.971777], [10.102231, 5.818831, 9.084095], [3.379546, 7.111473, 8.127762], [7.86172, 4.524605, 7.231074], [10.101083, 5.819493, 6.489228], [5.619168, 8.407128, 17.504619]]}}, {"cell": "Σ3(111) tilt boundary with one Fe", "site": "in place of one W, 0.1 Å from site 1, with like sites only 2.49 Å apart, 11 neighbours at 2.40–2.97 Å and the next at 4.17, +2.0 µB", "energy_from_the_grain_eV": -0.953, "dft_version": "0.2.0", "k_mesh": [5, 5, 2], "energy_eV": -992206.7693609701, "stress_GPa": [[4.2008, 0.0023, 0.003], [0.0023, 4.2035, -0.0017], [0.003, -0.0017, 2.4382]], "total_site_moment_bohr_magnetons": 1.71, "start_made_by": "relaxation in the learned potential PET-OMat", "start_angstrom": {"symbols": ["W", "W", "W", "W", "W", "W", "W", "W", "W", "W", "W", "W", "W", "W", "W", "W", "W", "W", "W", "W", "W", "W", "W", "W", "W", "W", "W", "W", "W", "W", "W", "W", "W", "W", "W", "W", "W", "W", "W", "W", "W", "W", "W", "W", "W", "W", "W", "Fe", "W", "W", "W", "W", "W", "W", "W", "W", "W", "W", "W", "W", "W", "W", "W", "W", "W", "W", "W", "W", "W", "W", "W", "W", "W", "W", "W", "W", "W", "W", "W", "W", "W", "W", "W", "W", "W", "W", "W", "W", "W", "W", "W", "W", "W", "W", "W", "W"], "cell": [[8.96272, 0.0, 0.0], [4.48136, 7.761943, 0.0], [-2.24068, 1.293657, 22.683283]], "positions": [[3.375032, 1.955111, 17.491663], [5.616604, 3.248822, 18.737556], [7.856527, 4.542347, 19.487655], [3.375419, 1.954889, 20.405489], [5.615558, 3.248578, 21.352736], [7.85669, 4.542252, 22.267185], [1.134745, 0.655844, 0.492705], [3.371675, 1.95705, 1.392537], [5.616143, 3.268066, 2.360008], [1.134434, 0.637154, 3.287209], [3.380364, 1.952033, 3.984444], [5.615516, 3.240327, 5.23272], [5.613996, 3.24966, 16.23802], [3.373326, 4.543609, 15.472571], [3.37314, 1.956203, 14.566417], [5.614284, 3.248264, 13.615464], [3.373859, 4.543157, 12.712089], [3.373089, 1.956234, 11.808123], [5.614557, 3.247965, 10.856855], [1.133207, 0.654526, 9.946201], [3.365044, 1.960877, 9.05172], [5.614189, 3.276283, 8.095177], [1.132619, 0.60483, 7.155125], [3.370626, 1.957656, 6.463326], [5.615358, 5.836288, 17.493588], [7.856791, 7.128941, 18.737556], [10.098277, 8.422701, 19.48853], [5.615079, 5.836448, 20.410995], [7.856481, 7.129968, 21.352736], [10.099982, 8.421717, 22.270435], [3.380087, 4.54489, 0.492705], [5.615871, 5.835992, 1.446256], [7.839895, 7.119718, 2.360008], [3.396118, 4.554504, 3.287209], [5.616427, 5.83567, 4.229766], [7.863605, 7.134131, 5.23272], [7.854762, 7.130781, 16.23802], [5.613834, 8.424283, 15.472571], [5.614167, 5.836975, 14.567023], [7.856115, 7.131229, 13.615464], [5.614492, 8.424048, 12.712089], [5.614589, 5.836731, 11.818275], [7.85651, 7.131142, 10.856855], [3.380459, 4.546881, 9.946201], [5.61436, 5.836863, 9.074251], [7.831803, 7.117302, 8.095177], [3.423202, 4.572237, 7.155125], [5.614547, 5.836756, 6.622122], [-1.106328, 1.954694, 17.492518], [1.134094, 3.248917, 18.737452], [3.375072, 4.543552, 19.488596], [-1.105928, 1.953676, 20.410856], [1.134658, 3.248593, 21.352726], [3.375361, 4.545039, 22.270514], [5.61618, 0.661184, 0.488685], [7.860229, 1.957016, 1.392597], [10.097427, 3.248563, 2.346162], [5.615859, 0.66137, 3.24165], [7.851886, 1.952026, 3.984497], [10.096687, 3.248991, 5.223685], [1.132711, 3.249716, 16.237814], [7.854748, 4.543375, 15.472437], [7.855677, 1.956095, 14.566549], [1.132992, 3.249554, 13.614412], [7.855177, 4.543128, 12.712089], [7.856169, 1.956253, 11.808141], [1.13317, 3.249451, 10.855471], [5.614481, 0.662165, 9.951658], [7.864192, 1.961038, 9.051434], [1.133447, 3.249292, 8.106715], [5.613946, 0.662473, 7.218995], [7.857274, 1.957646, 6.463473], [1.134713, 5.836292, 17.492518], [3.375367, 7.129547, 18.740738], [5.614756, 8.422798, 19.488596], [1.135796, 5.836454, 20.410856], [3.375245, 7.129616, 21.365824], [5.613613, 8.421805, 22.270514], [7.852091, 4.544909, 0.492832], [10.097342, 5.831808, 1.392597], [12.35536, 7.119575, 2.360108], [7.835711, 4.554365, 3.287354], [10.09749, 5.841528, 3.984497], [12.330939, 7.133674, 5.232907], [3.37343, 7.130665, 16.240114], [10.095689, 8.424196, 15.472275], [10.095862, 5.836211, 14.566549], [3.372529, 7.131185, 13.615956], [10.095965, 8.424037, 12.715263], [10.095973, 5.835705, 11.808141], [3.372536, 7.131181, 10.856889], [7.848717, 4.546857, 9.946069], [10.095839, 5.826364, 9.051434], [3.396854, 7.117141, 8.094931], [7.80452, 4.572374, 7.155003], [10.095318, 5.834052, 6.463473]]}, "relaxed_by_dft_angstrom": {"symbols": ["W", "W", "W", "W", "W", "W", "W", "W", "W", "W", "W", "W", "W", "W", "W", "W", "W", "W", "W", "W", "W", "W", "W", "W", "W", "W", "W", "W", "W", "W", "W", "W", "W", "W", "W", "W", "W", "W", "W", "W", "W", "W", "W", "W", "W", "W", "W", "Fe", "W", "W", "W", "W", "W", "W", "W", "W", "W", "W", "W", "W", "W", "W", "W", "W", "W", "W", "W", "W", "W", "W", "W", "W", "W", "W", "W", "W", "W", "W", "W", "W", "W", "W", "W", "W", "W", "W", "W", "W", "W", "W", "W", "W", "W", "W", "W", "W"], "cell": [[8.96272, 0.0, 0.0], [4.48136, 7.761943, 0.0], [-2.24068, 1.293657, 22.683283]], "positions": [[3.375074, 1.955087, 17.491775], [5.6164, 3.249178, 18.74063], [7.856574, 4.542321, 19.491376], [3.375313, 1.954949, 20.407258], [5.616012, 3.248729, 21.356313], [7.856735, 4.542228, 22.271623], [1.134674, 0.655588, 0.493027], [3.373265, 1.956132, 1.400498], [5.616077, 3.261714, 2.361139], [1.134649, 0.639792, 3.290885], [3.379312, 1.952641, 3.995158], [5.615262, 3.257824, 5.224332], [5.614178, 3.248398, 16.240241], [3.374004, 4.5433, 15.474602], [3.372446, 1.956604, 14.565525], [5.614385, 3.249378, 13.615245], [3.373512, 4.543132, 12.712534], [3.374, 1.955707, 11.809837], [5.614347, 3.245424, 10.857193], [1.133023, 0.65576, 9.951898], [3.367631, 1.959384, 9.051305], [5.61437, 3.274219, 8.092037], [1.133067, 0.613465, 7.145872], [3.372161, 1.956769, 6.465357], [5.614857, 5.836577, 17.491872], [7.856381, 7.12894, 18.74063], [10.097309, 8.42326, 19.49357], [5.615542, 5.836181, 20.412157], [7.856577, 7.1295, 21.356313], [10.099692, 8.421884, 22.273015], [3.380274, 4.54508, 0.493027], [5.61605, 5.835888, 1.439376], [7.845364, 7.122952, 2.361139], [3.39394, 4.553, 3.290885], [5.615884, 5.835984, 4.181469], [7.848325, 7.125602, 5.224332], [7.855946, 7.131254, 16.240241], [5.61444, 8.42385, 15.474602], [5.61429, 5.836904, 14.565895], [7.855201, 7.130584, 13.615245], [5.61434, 8.424361, 12.712534], [5.614398, 5.836841, 11.816093], [7.858606, 7.132594, 10.857193], [3.379299, 4.546423, 9.951898], [5.614417, 5.83683, 9.069321], [7.83368, 7.118177, 8.092037], [3.415949, 4.567533, 7.145872], [5.61461, 5.836719, 6.584856], [-1.10742, 1.954771, 17.492795], [1.133974, 3.248987, 18.740624], [3.375215, 4.542369, 19.493699], [-1.10607, 1.954417, 20.411877], [1.134503, 3.248681, 21.356427], [3.375274, 4.54494, 22.273149], [5.616002, 0.661287, 0.49195], [7.858859, 1.9562, 1.400554], [10.097426, 3.248564, 2.346264], [5.616106, 0.661227, 3.254401], [7.852967, 1.952516, 3.995067], [10.096658, 3.249007, 5.221076], [1.133411, 3.249312, 16.240737], [7.854925, 4.543273, 15.474345], [7.856285, 1.956505, 14.565407], [1.133022, 3.249536, 13.615667], [7.855238, 4.543092, 12.712579], [7.854852, 1.955694, 11.809851], [1.133005, 3.249546, 10.853826], [5.614441, 0.662188, 9.944295], [7.861375, 1.959331, 9.051357], [1.133025, 3.249535, 8.112071], [5.61454, 0.662131, 7.201167], [7.856625, 1.956796, 6.465266], [1.134101, 5.837198, 17.492795], [3.37537, 7.129545, 18.742465], [5.615852, 8.423267, 19.493699], [1.135082, 5.836207, 20.411877], [3.375285, 7.129594, 21.366037], [5.613655, 8.42193, 22.273149], [7.851753, 4.545104, 0.493091], [10.097362, 5.833402, 1.400554], [12.349429, 7.122998, 2.36097], [7.838098, 4.552988, 3.291261], [10.097607, 5.840346, 3.995067], [12.345247, 7.125413, 5.224152], [3.373015, 7.130905, 16.241689], [10.095826, 8.424117, 15.47066], [10.095812, 5.835479, 14.565407], [3.373575, 7.130581, 13.615322], [10.095775, 8.424146, 12.717798], [10.095798, 5.837126, 11.809851], [3.3701, 7.132587, 10.857337], [7.849508, 4.5464, 9.951855], [10.095909, 5.829658, 9.051357], [3.395183, 7.118106, 8.091813], [7.813137, 4.567399, 7.146083], [10.095729, 5.835038, 6.465266]]}}, {"cell": "clean Σ5(310) tilt boundary", "k_mesh": [4, 3, 2], "energy_eV": -1122879.6833611936, "stress_GPa": [[5.3505, -0.0, -0.0], [-0.0, 3.3657, -0.0], [-0.0, -0.0, 0.2856]], "total_site_moment_bohr_magnetons": 0.0, "start_made_by": "relaxation in the learned potential PET-OMat", "start_angstrom": {"symbols": ["W", "W", "W", "W", "W", "W", "W", "W", "W", "W", "W", "W", "W", "W", "W", "W", "W", "W", "W", "W", "W", "W", "W", "W", "W", "W", "W", "W", "W", "W", "W", "W", "W", "W", "W", "W", "W", "W", "W", "W", "W", "W", "W", "W", "W", "W", "W", "W", "W", "W", "W", "W", "W", "W", "W", "W", "W", "W", "W", "W", "W", "W", "W", "W", "W", "W", "W", "W", "W", "W", "W", "W", "W", "W", "W", "W", "W", "W", "W", "W", "W", "W", "W", "W", "W", "W", "W", "W", "W", "W", "W", "W", "W", "W", "W", "W", "W", "W", "W", "W", "W", "W", "W", "W", "W", "W", "W", "W"], "cell": [[9.5064, 0.0, 0.0], [0.0, 10.020625, -0.0], [0.0, 0.0, 18.675206]], "positions": [[2.373036, 4.049415, 14.532093], [3.667235, 2.016267, 15.774028], [3.725442, 5.015273, 16.673245], [2.123932, 3.023642, 17.701114], [0.545757, 0.999343, 0.038928], [3.714557, 4.023416, 1.012449], [2.123932, 1.999118, 2.02547], [2.141042, 5.017799, 3.053339], [3.667235, 3.006492, 3.952556], [1.078836, 2.016267, 13.290159], [2.605029, 0.00496, 12.390942], [2.622139, 3.023642, 11.363073], [1.031514, 0.999343, 10.350052], [8.953514, 9.033728, 9.376531], [2.622139, 1.999118, 8.363511], [1.020629, 0.007487, 7.335642], [1.078836, 3.006492, 6.436425], [2.373036, 0.973344, 5.19449], [3.957436, 9.059728, 14.532093], [5.251635, 7.02658, 15.774028], [5.309842, 0.00496, 16.673245], [3.708332, 8.033954, 17.701114], [2.130157, 6.009656, 0.038928], [5.298957, 9.033728, 1.012449], [3.708332, 7.00943, 2.02547], [3.725442, 0.007487, 3.053339], [5.251635, 8.016805, 3.952556], [2.663236, 7.02658, 13.290159], [4.189429, 5.015273, 12.390942], [4.206539, 8.033954, 11.363073], [2.615914, 6.009656, 10.350052], [1.031514, 4.023416, 9.376531], [4.206539, 7.00943, 8.363511], [2.605029, 5.017799, 7.335642], [2.663236, 8.016805, 6.436425], [3.957436, 5.983657, 5.19449], [5.541836, 4.049415, 14.532093], [6.836035, 2.016267, 15.774028], [6.894242, 5.015273, 16.673245], [5.292732, 3.023642, 17.701114], [3.714557, 0.999343, 0.038928], [6.883357, 4.023416, 1.012449], [5.292732, 1.999118, 2.02547], [5.309842, 5.017799, 3.053339], [6.836035, 3.006492, 3.952556], [4.247636, 2.016267, 13.290159], [5.773829, 0.00496, 12.390942], [5.790939, 3.023642, 11.363073], [4.200314, 0.999343, 10.350052], [2.615914, 9.033728, 9.376531], [5.790939, 1.999118, 8.363511], [4.189429, 0.007487, 7.335642], [4.247636, 3.006492, 6.436425], [5.541836, 0.973344, 5.19449], [7.126236, 9.059728, 14.532093], [8.420435, 7.02658, 15.774028], [8.478642, 0.00496, 16.673245], [6.877132, 8.033954, 17.701114], [5.298957, 6.009656, 0.038928], [8.467757, 9.033728, 1.012449], [6.877132, 7.00943, 2.02547], [6.894242, 0.007487, 3.053339], [8.420435, 8.016805, 3.952556], [5.832036, 7.02658, 13.290159], [7.358229, 5.015273, 12.390942], [7.375339, 8.033954, 11.363073], [5.784714, 6.009656, 10.350052], [4.200314, 4.023416, 9.376531], [7.375339, 7.00943, 8.363511], [5.773829, 5.017799, 7.335642], [5.832036, 8.016805, 6.436425], [7.126236, 5.983657, 5.19449], [8.710636, 4.049415, 14.532093], [0.498435, 2.016267, 15.774028], [0.556642, 5.015273, 16.673245], [8.461532, 3.023642, 17.701114], [6.883357, 0.999343, 0.038928], [0.545757, 4.023416, 1.012449], [8.461532, 1.999118, 2.02547], [8.478642, 5.017799, 3.053339], [0.498435, 3.006492, 3.952556], [7.416436, 2.016267, 13.290159], [8.942629, 0.00496, 12.390942], [8.959739, 3.023642, 11.363073], [7.369114, 0.999343, 10.350052], [5.784714, 9.033728, 9.376531], [8.959739, 1.999118, 8.363511], [7.358229, 0.007487, 7.335642], [7.416436, 3.006492, 6.436425], [8.710636, 0.973344, 5.19449], [0.788636, 9.059728, 14.532093], [2.082835, 7.02658, 15.774028], [2.141042, 0.00496, 16.673245], [0.539532, 8.033954, 17.701114], [8.467757, 6.009656, 0.038928], [2.130157, 9.033728, 1.012449], [0.539532, 7.00943, 2.02547], [0.556642, 0.007487, 3.053339], [2.082835, 8.016805, 3.952556], [9.000836, 7.02658, 13.290159], [1.020629, 5.015273, 12.390942], [1.037739, 8.033954, 11.363073], [8.953514, 6.009656, 10.350052], [7.369114, 4.023416, 9.376531], [1.037739, 7.00943, 8.363511], [8.942629, 5.017799, 7.335642], [9.000836, 8.016805, 6.436425], [0.788636, 5.983657, 5.19449]]}, "relaxed_by_dft_angstrom": {"symbols": ["W", "W", "W", "W", "W", "W", "W", "W", "W", "W", "W", "W", "W", "W", "W", "W", "W", "W", "W", "W", "W", "W", "W", "W", "W", "W", "W", "W", "W", "W", "W", "W", "W", "W", "W", "W", "W", "W", "W", "W", "W", "W", "W", "W", "W", "W", "W", "W", "W", "W", "W", "W", "W", "W", "W", "W", "W", "W", "W", "W", "W", "W", "W", "W", "W", "W", "W", "W", "W", "W", "W", "W", "W", "W", "W", "W", "W", "W", "W", "W", "W", "W", "W", "W", "W", "W", "W", "W", "W", "W", "W", "W", "W", "W", "W", "W", "W", "W", "W", "W", "W", "W", "W", "W", "W", "W", "W", "W"], "cell": [[9.5064, 0.0, 0.0], [0.0, 10.020625, 0.0], [0.0, 0.0, 18.675206]], "positions": [[2.373036, 4.037517, 14.532093], [3.594431, 2.003115, 15.765223], [3.662428, 5.007804, 16.67887], [2.076861, 3.022158, 17.704202], [0.490946, 1.002311, 0.036377], [3.659746, 4.020448, 1.015001], [2.076861, 2.000601, 2.022382], [2.078028, 5.025268, 3.047714], [3.594431, 3.019645, 3.961361], [1.15164, 2.003115, 13.298964], [2.668043, -0.002508, 12.385317], [2.66921, 3.022158, 11.359985], [1.086325, 1.002311, 10.352604], [9.008325, 9.030761, 9.37398], [2.66921, 2.000601, 8.366599], [1.083643, 0.014955, 7.341267], [1.15164, 3.019645, 6.42762], [2.373036, 0.985242, 5.19449], [3.957436, 9.047829, 14.532093], [5.178831, 7.013427, 15.765223], [5.246828, -0.002508, 16.67887], [3.661261, 8.032471, 17.704202], [2.075346, 6.012623, 0.036377], [5.244146, 9.030761, 1.015001], [3.661261, 7.010914, 2.022382], [3.662428, 0.014955, 3.047714], [5.178831, 8.029957, 3.961361], [2.73604, 7.013427, 13.298964], [4.252443, 5.007804, 12.385317], [4.25361, 8.032471, 11.359985], [2.670725, 6.012623, 10.352604], [1.086325, 4.020448, 9.37398], [4.25361, 7.010914, 8.366599], [2.668043, 5.025268, 7.341267], [2.73604, 8.029957, 6.42762], [3.957436, 5.995555, 5.19449], [5.541836, 4.037517, 14.532093], [6.763231, 2.003115, 15.765223], [6.831228, 5.007804, 16.67887], [5.245661, 3.022158, 17.704202], [3.659746, 1.002311, 0.036377], [6.828546, 4.020448, 1.015001], [5.245661, 2.000601, 2.022382], [5.246828, 5.025268, 3.047714], [6.763231, 3.019645, 3.961361], [4.32044, 2.003115, 13.298964], [5.836843, -0.002508, 12.385317], [5.83801, 3.022158, 11.359985], [4.255125, 1.002311, 10.352604], [2.670725, 9.030761, 9.37398], [5.83801, 2.000601, 8.366599], [4.252443, 0.014955, 7.341267], [4.32044, 3.019645, 6.42762], [5.541836, 0.985242, 5.19449], [7.126236, 9.047829, 14.532093], [8.347631, 7.013427, 15.765223], [8.415628, -0.002508, 16.67887], [6.830061, 8.032471, 17.704202], [5.244146, 6.012623, 0.036377], [8.412946, 9.030761, 1.015001], [6.830061, 7.010914, 2.022382], [6.831228, 0.014955, 3.047714], [8.347631, 8.029957, 3.961361], [5.90484, 7.013427, 13.298964], [7.421243, 5.007804, 12.385317], [7.42241, 8.032471, 11.359985], [5.839525, 6.012623, 10.352604], [4.255125, 4.020448, 9.37398], [7.42241, 7.010914, 8.366599], [5.836843, 5.025268, 7.341267], [5.90484, 8.029957, 6.42762], [7.126236, 5.995555, 5.19449], [8.710636, 4.037517, 14.532093], [0.425631, 2.003115, 15.765223], [0.493628, 5.007804, 16.67887], [8.414461, 3.022158, 17.704202], [6.828546, 1.002311, 0.036377], [0.490946, 4.020448, 1.015001], [8.414461, 2.000601, 2.022382], [8.415628, 5.025268, 3.047714], [0.425631, 3.019645, 3.961361], [7.48924, 2.003115, 13.298964], [9.005643, -0.002508, 12.385317], [9.00681, 3.022158, 11.359985], [7.423925, 1.002311, 10.352604], [5.839525, 9.030761, 9.37398], [9.00681, 2.000601, 8.366599], [7.421243, 0.014955, 7.341267], [7.48924, 3.019645, 6.42762], [8.710636, 0.985242, 5.19449], [0.788636, 9.047829, 14.532093], [2.010031, 7.013427, 15.765223], [2.078028, -0.002508, 16.67887], [0.492461, 8.032471, 17.704202], [8.412946, 6.012623, 0.036377], [2.075346, 9.030761, 1.015001], [0.492461, 7.010914, 2.022382], [0.493628, 0.014955, 3.047714], [2.010031, 8.029957, 3.961361], [9.07364, 7.013427, 13.298964], [1.083643, 5.007804, 12.385317], [1.08481, 8.032471, 11.359985], [9.008325, 6.012623, 10.352604], [7.423925, 4.020448, 9.37398], [1.08481, 7.010914, 8.366599], [9.005643, 5.025268, 7.341267], [9.07364, 8.029957, 6.42762], [0.788636, 5.995555, 5.19449]]}}, {"cell": "Σ5(310) tilt boundary with one Fe", "site": "in place of one W, 0.1 Å from site 1, with like sites only 2.57 Å apart, 6 neighbours at 2.51–2.69 Å and the next at 3.02, +2.6 µB", "energy_from_the_grain_eV": -0.407, "dft_version": "0.2.0", "k_mesh": [4, 3, 2], "energy_eV": -1116967.9051993971, "stress_GPa": [[5.8598, -0.0401, -0.2627], [-0.0401, 3.9547, -0.1458], [-0.2627, -0.1458, 1.1963]], "total_site_moment_bohr_magnetons": 2.69, "start_made_by": "relaxation in the learned potential PET-OMat", "start_angstrom": {"symbols": ["W", "W", "W", "W", "W", "W", "W", "W", "W", "W", "W", "W", "W", "W", "W", "W", "W", "W", "W", "W", "W", "W", "W", "W", "W", "W", "W", "W", "W", "W", "W", "W", "W", "W", "W", "W", "W", "W", "W", "W", "W", "W", "W", "W", "W", "W", "W", "W", "W", "W", "W", "W", "W", "W", "W", "W", "W", "W", "W", "W", "W", "W", "W", "W", "W", "W", "W", "W", "W", "W", "W", "W", "W", "W", "W", "W", "W", "W", "W", "W", "W", "W", "W", "W", "W", "W", "W", "W", "W", "W", "W", "Fe", "W", "W", "W", "W", "W", "W", "W", "W", "W", "W", "W", "W", "W", "W", "W", "W"], "cell": [[9.5064, 0.0, 0.0], [0.0, 10.020625, 0.0], [0.0, 0.0, 18.675206]], "positions": [[2.369027, 4.027835, 14.558068], [3.617458, 2.004559, 15.77472], [3.689713, 5.01988, 16.658598], [2.098926, 3.036552, 17.69453], [0.514039, 1.007172, 0.028771], [3.682417, 4.028788, 1.00534], [2.09488, 2.008265, 2.017129], [2.093059, 5.033443, 3.039147], [3.608506, 3.025262, 3.958993], [1.131278, 1.997995, 13.303838], [2.643186, -0.017248, 12.410859], [2.648268, 3.020975, 11.372633], [1.068164, 0.99492, 10.366093], [8.992143, 9.027071, 9.388279], [2.652145, 1.998551, 8.37749], [1.072632, 0.012959, 7.349884], [1.138508, 3.019625, 6.433551], [2.375431, 0.989738, 5.198102], [3.955125, 9.072527, 14.549672], [5.193431, 7.030825, 15.771553], [5.26979, 0.00086, 16.685837], [3.679102, 8.030001, 17.690188], [2.10377, 6.02776, 0.011563], [5.267019, 9.037046, 1.015355], [3.681038, 7.017646, 2.014601], [3.675592, 0.01998, 3.045765], [5.19243, 8.032982, 3.962013], [2.65225, 6.990817, 13.488811], [4.207706, 5.024325, 12.420293], [4.209041, 8.022307, 11.40771], [2.646323, 6.017096, 10.39349], [1.066842, 4.019205, 9.385131], [4.233088, 7.012058, 8.383679], [2.654507, 5.026486, 7.355965], [2.722681, 8.028162, 6.435834], [3.958868, 5.997499, 5.198148], [5.537902, 4.040855, 14.541129], [6.786399, 2.009702, 15.771963], [6.865756, 5.023752, 16.665703], [5.271159, 3.03115, 17.703504], [3.678969, 1.00612, 0.031527], [6.853502, 4.031153, 1.006312], [5.26394, 2.008017, 2.020738], [5.261642, 5.032382, 3.044209], [6.779425, 3.025854, 3.95808], [4.298167, 2.003161, 13.306201], [5.815363, -0.003036, 12.395627], [5.812917, 3.023335, 11.369662], [4.233451, 0.9967, 10.366762], [2.651505, 9.024082, 9.395843], [5.819897, 1.99951, 8.375958], [4.238727, 0.013669, 7.3508], [4.304833, 3.020054, 6.435126], [5.544063, 0.991409, 5.198987], [7.120277, 9.049999, 14.538135], [8.40388, 7.030169, 15.760235], [8.442856, 0.000544, 16.674783], [6.859695, 8.038144, 17.69941], [5.266961, 6.020689, 0.026492], [8.435944, 9.037705, 1.010881], [6.851835, 7.016821, 2.014792], [6.845431, 0.019797, 3.044516], [8.362813, 8.034151, 3.959775], [5.870775, 7.014126, 13.304473], [7.388858, 5.003375, 12.390012], [7.392238, 8.033896, 11.361994], [5.810207, 6.013106, 10.36729], [4.233194, 4.021655, 9.389175], [7.402936, 7.010568, 8.37535], [5.821692, 5.025588, 7.349208], [5.88915, 8.029494, 6.436266], [7.128687, 5.999909, 5.196717], [8.713596, 4.051731, 14.540125], [0.444725, 2.009265, 15.770099], [0.565225, 5.059995, 16.633145], [8.442212, 3.036958, 17.697305], [6.852297, 1.009525, 0.033167], [0.515378, 4.033192, 0.998468], [8.434351, 2.008848, 2.018356], [8.432593, 5.033546, 3.041588], [0.441861, 3.026366, 3.956756], [7.47038, 2.001799, 13.302207], [8.990652, -0.01035, 12.406499], [8.986148, 3.017676, 11.367072], [7.403849, 0.999243, 10.360298], [5.81433, 9.027921, 9.387917], [8.99076, 1.998786, 8.374733], [7.40847, 0.013306, 7.346901], [7.473929, 3.019936, 6.434078], [8.714075, 0.991709, 5.197665], [0.801826, 8.988366, 14.548148], [2.116174, 7.027293, 15.87124], [2.10236, -0.023379, 16.658751], [0.536884, 8.034428, 17.675352], [8.447237, 6.022447, 0.018068], [2.096096, 9.034615, 1.00273], [0.513918, 7.019607, 2.009895], [0.508576, 0.020515, 3.043794], [2.023993, 8.032954, 3.958619], [9.014238, 7.00584, 13.277352], [1.05458, 5.007856, 12.40344], [1.068848, 8.019544, 11.388657], [8.985384, 6.008928, 10.358093], [7.402216, 4.020237, 9.382227], [1.068083, 7.009765, 8.37882], [8.992498, 5.024611, 7.346355], [9.060921, 8.029163, 6.434941], [0.791818, 5.998698, 5.195897]]}, "relaxed_by_dft_angstrom": {"symbols": ["W", "W", "W", "W", "W", "W", "W", "W", "W", "W", "W", "W", "W", "W", "W", "W", "W", "W", "W", "W", "W", "W", "W", "W", "W", "W", "W", "W", "W", "W", "W", "W", "W", "W", "W", "W", "W", "W", "W", "W", "W", "W", "W", "W", "W", "W", "W", "W", "W", "W", "W", "W", "W", "W", "W", "W", "W", "W", "W", "W", "W", "W", "W", "W", "W", "W", "W", "W", "W", "W", "W", "W", "W", "W", "W", "W", "W", "W", "W", "W", "W", "W", "W", "W", "W", "W", "W", "W", "W", "W", "W", "Fe", "W", "W", "W", "W", "W", "W", "W", "W", "W", "W", "W", "W", "W", "W", "W", "W"], "cell": [[9.5064, 0.0, 0.0], [0.0, 10.020625, 0.0], [0.0, 0.0, 18.675206]], "positions": [[2.357989, 4.040561, 14.556312], [3.601857, 2.012705, 15.772019], [3.67157, 5.024858, 16.669488], [2.082011, 3.033754, 17.694222], [0.499847, 1.011783, 0.032426], [3.66705, 4.031121, 1.010116], [2.081116, 2.009586, 2.019545], [2.083167, 5.035216, 3.034983], [3.595088, 3.025988, 3.963237], [1.146996, 2.001805, 13.303595], [2.655499, -0.011884, 12.406283], [2.663937, 3.017779, 11.37106], [1.080035, 0.994965, 10.364251], [9.004202, 9.026665, 9.387648], [2.665338, 1.997212, 8.376496], [1.081484, 0.013402, 7.349292], [1.149744, 3.018529, 6.433169], [2.373479, 0.988204, 5.19875], [3.95063, 9.05548, 14.541908], [5.180759, 7.030948, 15.780637], [5.255048, 0.0034, 16.686765], [3.675216, 8.044533, 17.711931], [2.087241, 6.033041, 0.006946], [5.252104, 9.038351, 1.017857], [3.668001, 7.016268, 2.023915], [3.665954, 0.022461, 3.047087], [5.178497, 8.034663, 3.967164], [2.681956, 6.988776, 13.394592], [4.227823, 5.014325, 12.413808], [4.230771, 8.021301, 11.399021], [2.662023, 6.009643, 10.376895], [1.081227, 4.016612, 9.381388], [4.248157, 7.011365, 8.382391], [2.664911, 5.024566, 7.35161], [2.733309, 8.028519, 6.435851], [3.958624, 5.996979, 5.197866], [5.534047, 4.036318, 14.542861], [6.768759, 2.006469, 15.770141], [6.846702, 5.022239, 16.671756], [5.255576, 3.033292, 17.703948], [3.665497, 1.014435, 0.034564], [6.839393, 4.031288, 1.009407], [5.251124, 2.00878, 2.023998], [5.252442, 5.031524, 3.048302], [6.769296, 3.025501, 3.959981], [4.317222, 2.003387, 13.309118], [5.830972, -0.00632, 12.394525], [5.829689, 3.020987, 11.369359], [4.247417, 0.996284, 10.364224], [2.664587, 9.025254, 9.391052], [5.833597, 1.99798, 8.374677], [4.249724, 0.013613, 7.349868], [4.316513, 3.019763, 6.43372], [5.5442, 0.991011, 5.200159], [7.121337, 9.055023, 14.535404], [8.369543, 7.029581, 15.769981], [8.428017, 0.000627, 16.679892], [6.845822, 8.040977, 17.704659], [5.253604, 6.020394, 0.034103], [8.421872, 9.039384, 1.015399], [6.83821, 7.018127, 2.020567], [6.837381, 0.022796, 3.049666], [8.352466, 8.03437, 3.963394], [5.899981, 7.008082, 13.311326], [7.406596, 5.001296, 12.392415], [7.410873, 8.030129, 11.370492], [5.827456, 6.011921, 10.367275], [4.248471, 4.020565, 9.385908], [7.416539, 7.010105, 8.374885], [5.832105, 5.025278, 7.34884], [5.901242, 8.029085, 6.436906], [7.126574, 5.998087, 5.196388], [8.708521, 4.04262, 14.542674], [0.430199, 2.001499, 15.768828], [0.542078, 5.053976, 16.63758], [8.425982, 3.034501, 17.696347], [6.838305, 1.011125, 0.035267], [0.501014, 4.035401, 1.00166], [8.421739, 2.009541, 2.020286], [8.421821, 5.032398, 3.04486], [0.430901, 3.026354, 3.960969], [7.485905, 2.001469, 13.304102], [9.005385, -0.010673, 12.409088], [8.999713, 3.016102, 11.36727], [7.416628, 0.99674, 10.360212], [5.831114, 9.027301, 9.386194], [9.002841, 1.997536, 8.374439], [7.419207, 0.014311, 7.347072], [7.485071, 3.021951, 6.433549], [8.709918, 0.990508, 5.195793], [0.811252, 9.000947, 14.535085], [2.088167, 7.034868, 15.828397], [2.091875, -0.016441, 16.664471], [0.512356, 8.040942, 17.688753], [8.429771, 6.021721, 0.024898], [2.081574, 9.038812, 1.010181], [0.500961, 7.01817, 2.018991], [0.49896, 0.022032, 3.045474], [2.011866, 8.03431, 3.964878], [9.052668, 6.998708, 13.302509], [1.066399, 4.998463, 12.392467], [1.080863, 8.020936, 11.380744], [8.999162, 6.007798, 10.359124], [7.416265, 4.019099, 9.381332], [1.080878, 7.007845, 8.37621], [9.002247, 5.025005, 7.346725], [9.073108, 8.029364, 6.433541], [0.791691, 5.996117, 5.198374]]}}, {"cell": "Σ5(310) tilt boundary with one Fe", "site": "interstitial, 9 neighbours at 2.27–2.87 Å and the next at 3.77, +0.2 µB", "energy_from_the_grain_eV": -0.116, "dft_version": "0.2.0", "k_mesh": [4, 3, 2], "energy_eV": -1127364.8733174652, "stress_GPa": [[3.7118, 0.0, 0.7109], [0.0, 2.4317, 0.0], [0.7109, 0.0, -1.6691]], "total_site_moment_bohr_magnetons": 0.18, "start_made_by": "relaxation in the learned potential PET-OMat", "start_angstrom": {"symbols": ["W", "W", "W", "W", "W", "W", "W", "W", "W", "W", "W", "W", "W", "W", "W", "W", "W", "W", "W", "W", "W", "W", "W", "W", "W", "W", "W", "W", "W", "W", "W", "W", "W", "W", "W", "W", "W", "W", "W", "W", "W", "W", "W", "W", "W", "W", "W", "W", "W", "W", "W", "W", "W", "W", "W", "W", "W", "W", "W", "W", "W", "W", "W", "W", "W", "W", "W", "W", "W", "W", "W", "W", "W", "W", "W", "W", "W", "W", "W", "W", "W", "W", "W", "W", "W", "W", "W", "W", "W", "W", "W", "W", "W", "W", "W", "W", "W", "W", "W", "W", "W", "W", "W", "W", "W", "W", "W", "W", "Fe"], "cell": [[9.5064, 0.0, 0.0], [0.0, 10.020625, 0.0], [0.0, 0.0, 18.675206]], "positions": [[2.374531, 4.04022, 14.536545], [3.623572, 2.009433, 15.769832], [3.692993, 5.009452, 16.670683], [2.110688, 3.027569, 17.702713], [0.531109, 1.014935, 0.016149], [3.701007, 4.021918, 1.007722], [2.125328, 2.017199, 2.013585], [2.108752, 5.034312, 3.051453], [3.640107, 3.042001, 3.95689], [1.126639, 2.010531, 13.307084], [2.639418, 0.003689, 12.403572], [2.637025, 3.028488, 11.371015], [1.048879, 1.014935, 10.383759], [8.957406, 9.037922, 9.415597], [2.63405, 2.016521, 8.382803], [1.034239, 0.048351, 7.444888], [1.117458, 3.018663, 6.438883], [2.398425, 0.979999, 5.183544], [3.959064, 9.048019, 14.536847], [5.210172, 7.01578, 15.770199], [5.278471, 0.004138, 16.668727], [3.700002, 8.039054, 17.686774], [2.115986, 6.008813, 0.018438], [5.297035, 9.040435, 0.992163], [3.750647, 6.992033, 1.955228], [3.736483, 0.042284, 3.018054], [5.249749, 8.04153, 3.944446], [2.7087, 7.017298, 13.305073], [4.222277, 5.008907, 12.404523], [4.217892, 8.037949, 11.380501], [2.636129, 6.012435, 10.373021], [1.049802, 4.027628, 9.385733], [4.206888, 7.010189, 8.398128], [2.631688, 5.036114, 7.340418], [2.689821, 8.022743, 6.489658], [3.97146, 6.023094, 5.196566], [5.543195, 4.037078, 14.537556], [6.79312, 2.008492, 15.771495], [6.864112, 5.008907, 16.670589], [5.281251, 3.028738, 17.701334], [3.702411, 1.011202, 0.024628], [6.871623, 4.026024, 1.012377], [5.292795, 2.01751, 2.014553], [5.288765, 5.025848, 3.047274], [6.798621, 3.030289, 3.962373], [4.293269, 2.008492, 13.303619], [5.807918, 0.004138, 12.406386], [5.805137, 3.028738, 11.373778], [4.216296, 1.010451, 10.36989], [2.633389, 9.036714, 9.402755], [5.793593, 2.01751, 8.385354], [4.201545, 0.022018, 7.35965], [4.287769, 3.030289, 6.437535], [5.543195, 0.986675, 5.199953], [7.127325, 9.048019, 14.538266], [8.377689, 7.017298, 15.77004], [8.446971, 0.003689, 16.671541], [6.868497, 8.037949, 17.694612], [5.292418, 6.008639, 0.019954], [8.452999, 9.036714, 0.997153], [6.879501, 7.010189, 2.001779], [6.884844, 0.022018, 3.040257], [8.396569, 8.022743, 3.91025], [5.876218, 7.01578, 13.304915], [7.393396, 5.009452, 12.40443], [7.386386, 8.039054, 11.388339], [5.793971, 6.008639, 10.379954], [4.214765, 4.026024, 9.387531], [7.335742, 6.992033, 8.444679], [5.797624, 5.025848, 7.352633], [5.83664, 8.04153, 6.455462], [7.114929, 6.023094, 5.20334], [8.711859, 4.04022, 14.538568], [0.45335, 2.010531, 15.76803], [0.522923, 5.010413, 16.674033], [8.449363, 3.028488, 17.704098], [6.870092, 1.010451, 0.030018], [0.530187, 4.027628, 1.014175], [8.452338, 2.016521, 2.017104], [8.454701, 5.036114, 3.059488], [0.462531, 3.018663, 3.961025], [7.462817, 2.009433, 13.305282], [8.977219, 0.003893, 12.406638], [8.975701, 3.027569, 11.3724], [7.383977, 1.011202, 10.37528], [5.789354, 9.040435, 9.407745], [8.96106, 2.017199, 8.386322], [7.349906, 0.042284, 7.381853], [7.446283, 3.042001, 6.443018], [8.687965, 0.979999, 5.216362], [0.789995, 9.047617, 14.537556], [2.038471, 7.016008, 15.768209], [2.10917, 0.003893, 16.668475], [0.528364, 8.038298, 17.696084], [8.450259, 6.012435, 0.026887], [2.128983, 9.037922, 0.984311], [0.543147, 7.015806, 1.991807], [0.54575, 0.048351, 2.955019], [2.229697, 7.979432, 3.814931], [9.047918, 7.016008, 13.306905], [1.057067, 5.010413, 12.40108], [1.051625, 8.038298, 11.379029], [8.970402, 6.008813, 10.38147], [7.385382, 4.021918, 9.392186], [1.036841, 7.015806, 8.4081], [8.977637, 5.034312, 7.348454], [8.856692, 7.979432, 6.584977], [0.789995, 6.108308, 5.199953], [0.789995, 9.007898, 5.199953]]}, "relaxed_by_dft_angstrom": {"symbols": ["W", "W", "W", "W", "W", "W", "W", "W", "W", "W", "W", "W", "W", "W", "W", "W", "W", "W", "W", "W", "W", "W", "W", "W", "W", "W", "W", "W", "W", "W", "W", "W", "W", "W", "W", "W", "W", "W", "W", "W", "W", "W", "W", "W", "W", "W", "W", "W", "W", "W", "W", "W", "W", "W", "W", "W", "W", "W", "W", "W", "W", "W", "W", "W", "W", "W", "W", "W", "W", "W", "W", "W", "W", "W", "W", "W", "W", "W", "W", "W", "W", "W", "W", "W", "W", "W", "W", "W", "W", "W", "W", "W", "W", "W", "W", "W", "W", "W", "W", "W", "W", "W", "W", "W", "W", "W", "W", "W", "Fe"], "cell": [[9.5064, 0.0, 0.0], [0.0, 10.020625, 0.0], [0.0, 0.0, 18.675206]], "positions": [[2.371503, 4.04592, 14.538813], [3.605629, 2.010628, 15.764729], [3.681736, 5.008341, 16.671232], [2.09622, 3.02911, 17.701737], [0.517695, 1.012798, 0.015693], [3.687347, 4.023568, 1.006517], [2.108475, 2.016893, 2.014337], [2.090249, 5.033662, 3.05995], [3.6139, 3.044542, 3.958037], [1.143043, 2.012726, 13.30864], [2.651745, 0.003315, 12.406884], [2.652131, 3.028964, 11.370754], [1.062294, 1.012798, 10.384214], [8.972299, 9.035115, 9.420476], [2.651582, 2.019543, 8.382481], [1.052255, 0.045841, 7.449493], [1.138325, 3.010372, 6.435872], [2.400985, 0.965077, 5.185834], [3.957473, 9.046515, 14.536007], [5.196817, 7.015198, 15.768965], [5.265424, 0.006542, 16.667517], [3.68717, 8.038959, 17.679903], [2.099065, 6.009745, 0.022478], [5.284206, 9.041989, 0.988044], [3.739883, 6.987716, 1.947369], [3.725757, 0.044621, 3.009836], [5.239384, 8.042273, 3.943698], [2.721675, 7.014804, 13.304128], [4.233477, 5.007787, 12.403109], [4.233163, 8.038571, 11.384126], [2.649809, 6.012648, 10.368399], [1.063633, 4.029257, 9.381841], [4.217599, 7.009703, 8.395716], [2.644764, 5.039268, 7.328752], [2.715728, 8.045896, 6.467667], [3.973712, 6.026247, 5.196882], [5.543194, 4.03402, 14.537557], [6.778437, 2.009711, 15.772111], [6.852912, 5.007787, 16.672004], [5.266843, 3.029462, 17.700436], [3.687298, 1.012274, 0.022032], [6.857089, 4.024658, 1.015026], [5.27487, 2.019476, 2.016573], [5.274792, 5.025832, 3.053462], [6.781414, 3.023873, 3.965998], [4.307952, 2.009711, 13.303002], [5.820965, 0.006542, 12.407596], [5.819546, 3.029462, 11.374677], [4.231509, 1.01046, 10.37022], [2.644822, 9.036556, 9.403989], [5.811519, 2.019476, 8.383335], [4.214552, 0.023479, 7.363324], [4.304975, 3.023873, 6.43391], [5.543194, 0.978686, 5.199954], [7.128916, 9.046515, 14.539107], [8.364714, 7.014804, 15.770985], [8.434644, 0.003315, 16.66823], [6.853226, 8.038571, 17.690988], [5.280889, 6.010219, 0.021585], [8.441567, 9.036556, 0.995918], [6.86879, 7.009703, 2.004191], [6.871837, 0.023479, 3.036583], [8.370661, 8.045896, 3.93224], [5.889572, 7.015198, 13.306149], [7.404653, 5.008341, 12.403882], [7.399219, 8.038959, 11.39521], [5.8055, 6.010219, 10.378322], [4.2293, 4.024658, 9.384882], [7.346506, 6.987716, 8.452538], [5.811597, 5.025832, 7.346445], [5.847005, 8.042273, 6.456209], [7.112676, 6.026247, 5.203025], [8.714886, 4.04592, 14.5363], [0.436946, 2.012726, 15.766474], [0.511873, 5.00918, 16.677326], [8.434258, 3.028964, 17.704359], [6.85488, 1.01046, 0.029687], [0.516356, 4.029257, 1.018066], [8.434807, 2.019543, 2.017426], [8.441625, 5.039268, 3.071155], [0.441664, 3.010372, 3.964035], [7.48076, 2.010628, 13.310384], [8.990171, 0.004848, 12.410121], [8.990169, 3.02911, 11.373376], [7.399091, 1.012274, 10.377875], [5.802183, 9.041989, 9.411863], [8.977914, 2.016893, 8.38557], [7.360631, 0.044621, 7.390072], [7.472489, 3.044542, 6.441871], [8.685404, 0.965077, 5.214073], [0.789994, 9.043222, 14.537557], [2.024065, 7.01384, 15.767547], [2.096218, 0.004848, 16.664993], [0.513443, 8.037358, 17.692429], [8.436579, 6.012648, 0.031508], [2.11409, 9.035115, 0.979431], [0.527577, 7.014266, 1.997937], [0.527734, 0.045841, 2.950414], [2.254459, 7.981002, 3.790325], [9.062324, 7.01384, 13.307567], [1.068116, 5.00918, 12.397788], [1.066546, 8.037358, 11.382684], [8.987323, 6.009745, 10.377429], [7.399042, 4.023568, 9.39339], [1.052412, 7.014266, 8.40197], [8.99614, 5.033662, 7.339957], [8.83193, 7.981002, 6.609583], [0.789994, 6.12163, 5.199954], [0.789994, 8.987563, 5.199954]]}}, {"cell": "clean Σ5(210) tilt boundary", "k_mesh": [4, 5, 2], "energy_eV": -873348.3189772194, "stress_GPa": [[3.3706, -0.0, -0.0], [-0.0, 5.5311, -0.2072], [-0.0, -0.2072, -0.4242]], "total_site_moment_bohr_magnetons": 0.0, "start_made_by": "relaxation in the learned potential PET-OMat", "start_angstrom": {"symbols": ["W", "W", "W", "W", "W", "W", "W", "W", "W", "W", "W", "W", "W", "W", "W", "W", "W", "W", "W", "W", "W", "W", "W", "W", "W", "W", "W", "W", "W", "W", "W", "W", "W", "W", "W", "W", "W", "W", "W", "W", "W", "W", "W", "W", "W", "W", "W", "W", "W", "W", "W", "W", "W", "W", "W", "W", "W", "W", "W", "W", "W", "W", "W", "W", "W", "W", "W", "W", "W", "W", "W", "W", "W", "W", "W", "W", "W", "W", "W", "W", "W", "W", "W", "W"], "cell": [[9.5064, 0.0, 0.0], [0.0, 7.085652, -0.0], [0.0, 3.306638, 20.520443]], "positions": [[3.970209, 3.600212, 15.519647], [0.779628, 8.123897, 16.835357], [2.358479, 5.814654, 17.08991], [0.761426, 3.705088, 18.057112], [2.355851, 8.637612, 18.879548], [0.770476, 6.485884, 19.421484], [2.352271, 4.395196, 20.117152], [0.767871, 5.997324, 0.43363], [2.354876, 3.906635, 1.129298], [0.771451, 1.754907, 1.671234], [2.345826, 6.687431, 2.49367], [0.774079, 4.577866, 3.460872], [2.364028, 2.268622, 3.715425], [8.723409, 6.792307, 5.031135], [2.373225, 8.440734, 14.781387], [0.788469, 6.260238, 14.281491], [2.377151, 4.167662, 13.43645], [0.790632, 9.103131, 12.713477], [2.374877, 6.957608, 12.073892], [0.790309, 4.85036, 11.343354], [2.374733, 2.725587, 10.60598], [0.790333, 7.666932, 9.944802], [2.374709, 5.542159, 9.207428], [0.790477, 3.434911, 8.47689], [2.375032, 1.289388, 7.837305], [0.792751, 6.224857, 7.114332], [2.372869, 4.132281, 6.269291], [0.788825, 1.951785, 5.769395], [7.139009, 3.600212, 15.519647], [3.948428, 8.123897, 16.835357], [5.527279, 5.814654, 17.08991], [3.930226, 3.705088, 18.057112], [5.524651, 8.637612, 18.879548], [3.939276, 6.485884, 19.421484], [5.521071, 4.395196, 20.117152], [3.936671, 5.997324, 0.43363], [5.523676, 3.906635, 1.129298], [3.940251, 1.754907, 1.671234], [5.514626, 6.687431, 2.49367], [3.942879, 4.577866, 3.460872], [5.532828, 2.268622, 3.715425], [2.385809, 6.792307, 5.031135], [5.542025, 8.440734, 14.781387], [3.957269, 6.260238, 14.281491], [5.545951, 4.167662, 13.43645], [3.959432, 9.103131, 12.713477], [5.543677, 6.957608, 12.073892], [3.959109, 4.85036, 11.343354], [5.543533, 2.725587, 10.60598], [3.959133, 7.666932, 9.944802], [5.543509, 5.542159, 9.207428], [3.959277, 3.434911, 8.47689], [5.543832, 1.289388, 7.837305], [3.961551, 6.224857, 7.114332], [5.541669, 4.132281, 6.269291], [3.957625, 1.951785, 5.769395], [0.801409, 3.600212, 15.519647], [7.117228, 8.123897, 16.835357], [8.696079, 5.814654, 17.08991], [7.099026, 3.705088, 18.057112], [8.693451, 8.637612, 18.879548], [7.108076, 6.485884, 19.421484], [8.689871, 4.395196, 20.117152], [7.105471, 5.997324, 0.43363], [8.692476, 3.906635, 1.129298], [7.109051, 1.754907, 1.671234], [8.683426, 6.687431, 2.49367], [7.111679, 4.577866, 3.460872], [8.701628, 2.268622, 3.715425], [5.554609, 6.792307, 5.031135], [8.710825, 8.440734, 14.781387], [7.126069, 6.260238, 14.281491], [8.714751, 4.167662, 13.43645], [7.128232, 9.103131, 12.713477], [8.712477, 6.957608, 12.073892], [7.127909, 4.85036, 11.343354], [8.712333, 2.725587, 10.60598], [7.127933, 7.666932, 9.944802], [8.712309, 5.542159, 9.207428], [7.128077, 3.434911, 8.47689], [8.712632, 1.289388, 7.837305], [7.130351, 6.224857, 7.114332], [8.710469, 4.132281, 6.269291], [7.126425, 1.951785, 5.769395]]}, "relaxed_by_dft_angstrom": {"symbols": ["W", "W", "W", "W", "W", "W", "W", "W", "W", "W", "W", "W", "W", "W", "W", "W", "W", "W", "W", "W", "W", "W", "W", "W", "W", "W", "W", "W", "W", "W", "W", "W", "W", "W", "W", "W", "W", "W", "W", "W", "W", "W", "W", "W", "W", "W", "W", "W", "W", "W", "W", "W", "W", "W", "W", "W", "W", "W", "W", "W", "W", "W", "W", "W", "W", "W", "W", "W", "W", "W", "W", "W", "W", "W", "W", "W", "W", "W", "W", "W", "W", "W", "W", "W"], "cell": [[9.5064, 0.0, 0.0], [0.0, 7.085652, 0.0], [0.0, 3.306638, 20.520443]], "positions": [[3.996915, 3.588903, 15.539296], [0.775267, 8.171619, 16.817255], [2.34788, 5.810677, 17.122332], [0.736823, 3.701571, 18.064305], [2.341086, 8.6205, 18.886133], [0.757346, 6.487982, 19.422564], [2.335511, 4.38627, 20.125752], [0.751111, 6.006249, 0.42503], [2.341746, 3.904537, 1.128218], [0.756686, 1.772019, 1.664649], [2.321223, 6.690948, 2.486477], [0.76348, 4.581842, 3.42845], [2.359667, 2.2209, 3.733527], [8.750115, 6.803617, 5.011486], [2.380183, 8.383916, 14.762069], [0.794782, 6.221426, 14.262288], [2.389247, 4.145923, 13.441897], [0.799712, 9.100869, 12.711982], [2.382005, 6.95183, 12.055969], [0.797826, 4.84338, 11.342468], [2.383155, 2.723658, 10.603787], [0.798755, 7.668861, 9.946995], [2.382226, 5.549139, 9.208314], [0.797605, 3.440689, 8.494813], [2.384112, 1.29165, 7.8388], [0.804847, 6.246596, 7.108885], [2.379182, 4.171093, 6.288494], [0.795783, 2.008603, 5.788713], [7.165715, 3.588903, 15.539296], [3.944067, 8.171619, 16.817255], [5.51668, 5.810677, 17.122332], [3.905623, 3.701571, 18.064305], [5.509886, 8.6205, 18.886133], [3.926146, 6.487982, 19.422564], [5.504311, 4.38627, 20.125752], [3.919911, 6.006249, 0.42503], [5.510546, 3.904537, 1.128218], [3.925486, 1.772019, 1.664649], [5.490023, 6.690948, 2.486477], [3.93228, 4.581842, 3.42845], [5.528467, 2.2209, 3.733527], [2.412515, 6.803617, 5.011486], [5.548983, 8.383916, 14.762069], [3.963582, 6.221426, 14.262288], [5.558047, 4.145923, 13.441897], [3.968512, 9.100869, 12.711982], [5.550805, 6.95183, 12.055969], [3.966626, 4.84338, 11.342468], [5.551955, 2.723658, 10.603787], [3.967555, 7.668861, 9.946995], [5.551026, 5.549139, 9.208314], [3.966405, 3.440689, 8.494813], [5.552912, 1.29165, 7.8388], [3.973647, 6.246596, 7.108885], [5.547982, 4.171093, 6.288494], [3.964583, 2.008603, 5.788713], [0.828115, 3.588903, 15.539296], [7.112867, 8.171619, 16.817255], [8.68548, 5.810677, 17.122332], [7.074423, 3.701571, 18.064305], [8.678686, 8.6205, 18.886133], [7.094946, 6.487982, 19.422564], [8.673111, 4.38627, 20.125752], [7.088711, 6.006249, 0.42503], [8.679346, 3.904537, 1.128218], [7.094286, 1.772019, 1.664649], [8.658823, 6.690948, 2.486477], [7.10108, 4.581842, 3.42845], [8.697267, 2.2209, 3.733527], [5.581315, 6.803617, 5.011486], [8.717783, 8.383916, 14.762069], [7.132382, 6.221426, 14.262288], [8.726847, 4.145923, 13.441897], [7.137312, 9.100869, 12.711982], [8.719605, 6.95183, 12.055969], [7.135426, 4.84338, 11.342468], [8.720755, 2.723658, 10.603787], [7.136355, 7.668861, 9.946995], [8.719826, 5.549139, 9.208314], [7.135205, 3.440689, 8.494813], [8.721712, 1.29165, 7.8388], [7.142447, 6.246596, 7.108885], [8.716782, 4.171093, 6.288494], [7.133383, 2.008603, 5.788713]]}}, {"cell": "Σ5(210) tilt boundary with one Fe", "site": "interstitial, 10 neighbours at 2.38–3.04 Å and the next at 3.98, +0.9 µB", "energy_from_the_grain_eV": -1.184, "dft_version": "0.2.0", "k_mesh": [4, 5, 2], "energy_eV": -877834.5838801858, "stress_GPa": [[1.24, 0.0102, 0.2976], [0.0102, 4.2376, -0.9031], [0.2976, -0.9031, -2.3702]], "total_site_moment_bohr_magnetons": 0.83, "start_made_by": "relaxation in the learned potential PET-OMat", "start_angstrom": {"symbols": ["W", "W", "W", "W", "W", "W", "W", "W", "W", "W", "W", "W", "W", "W", "W", "W", "W", "W", "W", "W", "W", "W", "W", "W", "W", "W", "W", "W", "W", "W", "W", "W", "W", "W", "W", "W", "W", "W", "W", "W", "W", "W", "W", "W", "W", "W", "W", "W", "W", "W", "W", "W", "W", "W", "W", "W", "W", "W", "W", "W", "W", "W", "W", "W", "W", "W", "W", "W", "W", "W", "W", "W", "W", "W", "W", "W", "W", "W", "W", "W", "W", "W", "W", "W", "Fe"], "cell": [[9.5064, 0.0, 0.0], [0.0, 7.085652, 0.0], [0.0, 3.306638, 20.520443]], "positions": [[3.985057, 3.579356, 15.542642], [0.780226, 8.126306, 16.805336], [2.357416, 5.759596, 17.096059], [0.761951, 3.651589, 18.059374], [2.353241, 8.563488, 18.866481], [0.769809, 6.427549, 19.404479], [2.35123, 4.328373, 20.118833], [0.775425, 5.945327, 0.385975], [2.354874, 3.836478, 1.099738], [0.76473, 1.715577, 1.664772], [2.343356, 6.651184, 2.480641], [0.795753, 4.541319, 3.36088], [2.36367, 2.144405, 3.744339], [9.267636, 6.735763, 4.92676], [2.375027, 8.414076, 14.770152], [0.787487, 6.25346, 14.265471], [2.380171, 4.193262, 13.477869], [0.790654, 9.146986, 12.731967], [2.375192, 6.998542, 12.079781], [0.782977, 4.889629, 11.375009], [2.376488, 2.776583, 10.639213], [0.785519, 7.729255, 9.992013], [2.375579, 5.59769, 9.282619], [0.785611, 3.503465, 8.534493], [2.377149, 1.35857, 7.889832], [0.813322, 6.320133, 7.256618], [2.374374, 4.262593, 6.322611], [0.814605, 2.098213, 5.835531], [7.148008, 3.58124, 15.539517], [3.947114, 8.126306, 16.805336], [5.526243, 5.76183, 17.093235], [3.92476, 3.651589, 18.059374], [5.516664, 8.564812, 18.856609], [3.939938, 6.427549, 19.404479], [5.520115, 4.33479, 20.112849], [3.927034, 5.945327, 0.385975], [5.527967, 3.849895, 1.105194], [3.941752, 1.715577, 1.664772], [5.512328, 6.643859, 2.369484], [3.919079, 4.541319, 3.36088], [5.514775, 2.269417, 3.75122], [2.394808, 6.770279, 5.044875], [5.545029, 8.411606, 14.767987], [3.96126, 6.25346, 14.265471], [5.551984, 4.190969, 13.467959], [3.963643, 9.146986, 12.731967], [5.548578, 6.997601, 12.06737], [3.96818, 4.889629, 11.375009], [5.549275, 2.775883, 10.6208], [3.967457, 7.729255, 9.992013], [5.568536, 5.604237, 9.226459], [3.964772, 3.503465, 8.534493], [5.543972, 1.342657, 7.846682], [3.947019, 6.320133, 7.256618], [5.538663, 4.256253, 6.308792], [3.935448, 2.098213, 5.835531], [0.804558, 3.579356, 15.542642], [7.11687, 8.131629, 16.804718], [8.694989, 5.76183, 17.093235], [7.096556, 3.650739, 18.059597], [8.696218, 8.564812, 18.856609], [7.108074, 6.433241, 19.394999], [8.688744, 4.33479, 20.112849], [7.10443, 5.951011, 0.374459], [8.68818, 3.849895, 1.105194], [7.106441, 1.741502, 1.655427], [8.680783, 6.643859, 2.369484], [7.110616, 4.564581, 3.485207], [8.718964, 2.269417, 3.75122], [5.02838, 6.735763, 4.92676], [8.711425, 8.411606, 14.767987], [7.127574, 6.25359, 14.262828], [8.714757, 4.190969, 13.467959], [7.130349, 9.141893, 12.719143], [8.708205, 6.997601, 12.06737], [7.128779, 4.892132, 11.360718], [8.7101, 2.775883, 10.6208], [7.129688, 7.719832, 9.938365], [8.689021, 5.604237, 9.226459], [7.128392, 3.509074, 8.507796], [8.716725, 1.342657, 7.846682], [7.133371, 6.327884, 6.931407], [8.716484, 4.256253, 6.308792], [7.128227, 2.085039, 5.85121], [7.121241, 7.405388, 4.077354]]}, "relaxed_by_dft_angstrom": {"symbols": ["W", "W", "W", "W", "W", "W", "W", "W", "W", "W", "W", "W", "W", "W", "W", "W", "W", "W", "W", "W", "W", "W", "W", "W", "W", "W", "W", "W", "W", "W", "W", "W", "W", "W", "W", "W", "W", "W", "W", "W", "W", "W", "W", "W", "W", "W", "W", "W", "W", "W", "W", "W", "W", "W", "W", "W", "W", "W", "W", "W", "W", "W", "W", "W", "W", "W", "W", "W", "W", "W", "W", "W", "W", "W", "W", "W", "W", "W", "W", "W", "W", "W", "W", "W", "Fe"], "cell": [[9.5064, 0.0, 0.0], [0.0, 7.085652, 0.0], [0.0, 3.306638, 20.520443]], "positions": [[3.990714, 3.579054, 15.537187], [0.782354, 8.142087, 16.810024], [2.357031, 5.784759, 17.10964], [0.747235, 3.673282, 18.047478], [2.3515, 8.58149, 18.869813], [0.768593, 6.441717, 19.410609], [2.349067, 4.342267, 20.120018], [0.777807, 5.957025, 0.387677], [2.355332, 3.85078, 1.108777], [0.765872, 1.718127, 1.671248], [2.355339, 6.668453, 2.502296], [0.797581, 4.546385, 3.360556], [2.362775, 2.163423, 3.748585], [9.25828, 6.748416, 4.929279], [2.382211, 8.406143, 14.76523], [0.792081, 6.245568, 14.266086], [2.389289, 4.180698, 13.464269], [0.795174, 9.135773, 12.72886], [2.37943, 6.985541, 12.08126], [0.784817, 4.87944, 11.369625], [2.378246, 2.768892, 10.637763], [0.786152, 7.720964, 9.991816], [2.375497, 5.589228, 9.275367], [0.784332, 3.490486, 8.53037], [2.372168, 1.353172, 7.889434], [0.794505, 6.304341, 7.265183], [2.371194, 4.250493, 6.306796], [0.80966, 2.064766, 5.831434], [7.171377, 3.581928, 15.544523], [3.950009, 8.140899, 16.809714], [5.526075, 5.786556, 17.104857], [3.911265, 3.672367, 18.049325], [5.514169, 8.584331, 18.857487], [3.937491, 6.44141, 19.410784], [5.516758, 4.345445, 20.114501], [3.927971, 5.957007, 0.389288], [5.527646, 3.858125, 1.091388], [3.947013, 1.717642, 1.67064], [5.52753, 6.658224, 2.372148], [3.920183, 4.546191, 3.359516], [5.515847, 2.307389, 3.742907], [2.366636, 6.757988, 5.083881], [5.552682, 8.408654, 14.764971], [3.96834, 6.246148, 14.265246], [5.560564, 4.17656, 13.461631], [3.970784, 9.136177, 12.728902], [5.552595, 6.985763, 12.070851], [3.971603, 4.879654, 11.369415], [5.550261, 2.764191, 10.618048], [3.967689, 7.72097, 9.991964], [5.566804, 5.59454, 9.227059], [3.964552, 3.490401, 8.530358], [5.538334, 1.340022, 7.84112], [3.948635, 6.304806, 7.266349], [5.534465, 4.250653, 6.299202], [3.926857, 2.062618, 5.831227], [0.83182, 3.580881, 15.536487], [7.118437, 8.143497, 16.808306], [8.694023, 5.787652, 17.104777], [7.081528, 3.668532, 18.06648], [8.693738, 8.584977, 18.85648], [7.106286, 6.449826, 19.406727], [8.688355, 4.345625, 20.113934], [7.10689, 5.951426, 0.391405], [8.689228, 3.858263, 1.091222], [7.109569, 1.748137, 1.665484], [8.694058, 6.657183, 2.372188], [7.111857, 4.544497, 3.476812], [8.714526, 2.30836, 3.742608], [4.978511, 6.741178, 4.928796], [8.718889, 8.407524, 14.764907], [7.133684, 6.242947, 14.26943], [8.723725, 4.17573, 13.459342], [7.136134, 9.12797, 12.716154], [8.712305, 6.985426, 12.070592], [7.131125, 4.879249, 11.351844], [8.71215, 2.763917, 10.617659], [7.129915, 7.708825, 9.934374], [8.691335, 5.594155, 9.227382], [7.127725, 3.49807, 8.49112], [8.71263, 1.339779, 7.840755], [7.124468, 6.307234, 6.942265], [8.712526, 4.251433, 6.298246], [7.121497, 2.052161, 5.816121], [7.115768, 7.385482, 4.101831]]}}, {"cell": "Σ5(210) tilt boundary with one Fe", "site": "in place of one W, 0.1 Å from site 2, 12 neighbours at 2.48–3.19 Å and the next at 4.06, +2.4 µB", "energy_from_the_grain_eV": -0.92, "dft_version": "0.2.0", "k_mesh": [4, 5, 2], "energy_eV": -867437.0217596301, "stress_GPa": [[4.5158, 0.0391, -0.3139], [0.0391, 6.1479, 0.0034], [-0.3139, 0.0034, 1.5678]], "total_site_moment_bohr_magnetons": 2.31, "start_made_by": "relaxation in the learned potential PET-OMat", "start_angstrom": {"symbols": ["W", "W", "W", "W", "W", "W", "W", "W", "W", "W", "W", "W", "W", "W", "W", "W", "W", "W", "W", "W", "W", "W", "W", "W", "W", "W", "W", "W", "W", "W", "W", "W", "W", "W", "W", "W", "W", "W", "W", "W", "W", "W", "W", "W", "W", "W", "W", "W", "W", "W", "W", "W", "W", "W", "W", "W", "W", "W", "W", "W", "W", "W", "W", "W", "W", "W", "W", "W", "Fe", "W", "W", "W", "W", "W", "W", "W", "W", "W", "W", "W", "W", "W", "W", "W"], "cell": [[9.5064, 0.0, 0.0], [0.0, 7.085652, 0.0], [0.0, 3.306638, 20.520443]], "positions": [[4.017801, 3.589026, 15.549987], [0.770525, 8.175065, 16.834763], [2.337243, 5.814225, 17.142112], [0.712731, 3.713069, 18.091542], [2.327173, 8.630505, 18.906154], [0.739506, 6.498919, 19.469056], [2.311964, 4.401479, 20.156748], [0.728544, 6.023553, 0.464535], [2.316217, 3.919339, 1.154925], [0.713211, 1.801043, 1.75452], [2.296382, 6.727002, 2.489516], [0.735012, 4.596839, 3.529578], [2.378322, 2.280102, 3.738336], [8.780342, 6.853405, 5.021667], [2.386812, 8.369905, 14.76682], [0.802862, 6.21043, 14.261356], [2.401188, 4.129895, 13.442733], [0.809685, 9.083848, 12.708256], [2.392113, 6.934497, 12.048384], [0.808107, 4.823298, 11.332129], [2.394615, 2.701479, 10.594285], [0.808713, 7.648077, 9.926849], [2.394019, 5.527086, 9.193476], [0.808056, 3.413916, 8.467868], [2.389948, 1.268979, 7.818719], [0.815302, 6.223144, 7.07432], [2.378525, 4.141771, 6.280909], [0.774161, 2.003976, 5.71368], [7.182413, 3.587647, 15.55479], [3.942186, 8.180623, 16.831598], [5.509267, 5.814231, 17.141054], [3.88621, 3.712725, 18.083008], [5.502001, 8.63094, 18.905383], [3.912641, 6.497576, 19.443768], [5.496724, 4.402036, 20.153003], [3.903164, 6.018127, 0.438852], [5.508897, 3.920442, 1.151593], [3.912767, 1.790391, 1.678841], [5.467779, 6.728007, 2.482211], [3.924724, 4.630878, 3.435051], [5.507238, 2.280955, 3.736176], [2.425629, 6.819849, 5.008779], [5.557521, 8.369952, 14.766778], [3.972039, 6.210369, 14.263882], [5.57145, 4.130002, 13.441886], [3.979294, 9.083099, 12.708463], [5.562513, 6.934583, 12.048073], [3.977994, 4.824228, 11.333464], [5.564777, 2.701363, 10.593506], [3.980421, 7.646346, 9.928458], [5.565103, 5.52719, 9.192265], [3.979224, 3.413665, 8.483391], [5.575153, 1.26892, 7.815203], [3.989952, 6.215321, 7.083971], [5.574046, 4.140193, 6.278345], [3.974686, 1.98568, 5.780241], [0.852317, 3.587316, 15.556736], [7.113803, 8.17621, 16.834535], [8.6766, 5.812505, 17.151476], [7.06329, 3.713231, 18.089248], [8.668194, 8.628376, 18.917357], [7.087143, 6.499037, 19.466438], [8.658909, 4.410125, 20.18216], [7.07983, 6.023618, 0.462119], [8.666943, 3.926323, 1.207363], [7.108296, 1.804094, 1.745061], [8.630411, 6.738379, 2.51128], [7.113488, 4.600145, 3.52402], [8.694274, 2.340217, 3.730172], [5.613521, 6.821805, 5.002613], [8.725364, 8.371829, 14.766674], [7.141601, 6.210617, 14.261247], [8.739796, 4.131094, 13.446409], [7.148775, 9.083719, 12.707839], [8.73032, 6.934394, 12.046943], [7.147655, 4.823236, 11.33152], [8.732668, 2.702278, 10.591401], [7.150673, 7.647763, 9.925579], [8.731987, 5.528532, 9.186874], [7.149675, 3.413369, 8.465541], [8.73422, 1.283444, 7.797922], [7.163249, 6.22291, 7.070226], [8.727521, 4.148001, 6.238276], [7.180077, 1.999691, 5.702443]]}, "relaxed_by_dft_angstrom": {"symbols": ["W", "W", "W", "W", "W", "W", "W", "W", "W", "W", "W", "W", "W", "W", "W", "W", "W", "W", "W", "W", "W", "W", "W", "W", "W", "W", "W", "W", "W", "W", "W", "W", "W", "W", "W", "W", "W", "W", "W", "W", "W", "W", "W", "W", "W", "W", "W", "W", "W", "W", "W", "W", "W", "W", "W", "W", "W", "W", "W", "W", "W", "W", "W", "W", "W", "W", "W", "W", "Fe", "W", "W", "W", "W", "W", "W", "W", "W", "W", "W", "W", "W", "W", "W", "W"], "cell": [[9.5064, 0.0, 0.0], [0.0, 7.085652, 0.0], [0.0, 3.306638, 20.520443]], "positions": [[4.176204, 3.590994, 15.574795], [0.725381, 8.162498, 16.829216], [2.261385, 5.840872, 17.146024], [0.539579, 3.720292, 18.091351], [2.207417, 8.649225, 18.898162], [0.62099, 6.516559, 19.475473], [2.175594, 4.416398, 20.15321], [0.588828, 6.03249, 0.469818], [2.202449, 3.934586, 1.153286], [0.607525, 1.809165, 1.74664], [2.098233, 6.728415, 2.510086], [0.689503, 4.584864, 3.612957], [2.353777, 2.268561, 3.733299], [8.948872, 6.872943, 4.987596], [2.430075, 8.370959, 14.75767], [0.846487, 6.192502, 14.265422], [2.488324, 4.119931, 13.436712], [0.881681, 9.077834, 12.706792], [2.460052, 6.926193, 12.049017], [0.877165, 4.818525, 11.331752], [2.469735, 2.696117, 10.593472], [0.883891, 7.641966, 9.925995], [2.466082, 5.520954, 9.194456], [0.882025, 3.413307, 8.472174], [2.471849, 1.262389, 7.821462], [0.909455, 6.215039, 7.067178], [2.445986, 4.142648, 6.279935], [0.85044, 1.992071, 5.748215], [7.351057, 3.597996, 15.580498], [3.895678, 8.163361, 16.828424], [5.433937, 5.838552, 17.13829], [3.710588, 3.720586, 18.076248], [5.382239, 8.651566, 18.893241], [3.791246, 6.513133, 19.448686], [5.357374, 4.417388, 20.141702], [3.76012, 6.029797, 0.438476], [5.387106, 3.939451, 1.139571], [3.796301, 1.799721, 1.673455], [5.276337, 6.740807, 2.482534], [3.859936, 4.613724, 3.429413], [5.47332, 2.281033, 3.732085], [2.636807, 6.785951, 4.986646], [5.601404, 8.372463, 14.759499], [4.017145, 6.196778, 14.262721], [5.658531, 4.121183, 13.437127], [4.051217, 9.079263, 12.707811], [5.629801, 6.926917, 12.048551], [4.04766, 4.819866, 11.333325], [5.640949, 2.696811, 10.592095], [4.057317, 7.642108, 9.932977], [5.639513, 5.522523, 9.19344], [4.053463, 3.413721, 8.484139], [5.656093, 1.26642, 7.814265], [4.088424, 6.214785, 7.098931], [5.630737, 4.139705, 6.277159], [4.033738, 1.968849, 5.789573], [1.016681, 3.594501, 15.58496], [7.072898, 8.170676, 16.829564], [8.601472, 5.843342, 17.156592], [6.888855, 3.722522, 18.084667], [8.550642, 8.645856, 18.915202], [6.966987, 6.517407, 19.464794], [8.52625, 4.425479, 20.170383], [6.937116, 6.032707, 0.457608], [8.554098, 3.94116, 1.215697], [6.977951, 1.819061, 1.716069], [8.430727, 6.759346, 2.508586], [7.048235, 4.604364, 3.531564], [8.667939, 2.295345, 3.733023], [5.78179, 6.800195, 4.967119], [8.76929, 8.374488, 14.757768], [7.18716, 6.194677, 14.266011], [8.827249, 4.119023, 13.435807], [7.220564, 9.078464, 12.706901], [8.797932, 6.925859, 12.045099], [7.218163, 4.819037, 11.331299], [8.807602, 2.698428, 10.589814], [7.226677, 7.64314, 9.925366], [8.805216, 5.521125, 9.181257], [7.22443, 3.412177, 8.465811], [8.811081, 1.277193, 7.80251], [7.260458, 6.215896, 7.069253], [8.784542, 4.129579, 6.228786], [7.226467, 1.977666, 5.720171]]}}, {"cell": "Σ5(210) tilt boundary with one Fe", "site": "in place of one W, 0.2 Å from site 4, 12 neighbours at 2.46–3.23 Å and the next at 4.01, +2.5 µB", "energy_from_the_grain_eV": -0.658, "dft_version": "0.2.0", "k_mesh": [4, 5, 2], "energy_eV": -867436.7945694658, "stress_GPa": [[4.1919, -0.0902, -0.5385], [-0.0902, 5.6324, 0.4505], [-0.5385, 0.4505, 0.4361]], "total_site_moment_bohr_magnetons": 2.26, "start_made_by": "relaxation in the learned potential PET-OMat", "start_angstrom": {"symbols": ["W", "W", "W", "Fe", "W", "W", "W", "W", "W", "W", "W", "W", "W", "W", "W", "W", "W", "W", "W", "W", "W", "W", "W", "W", "W", "W", "W", "W", "W", "W", "W", "W", "W", "W", "W", "W", "W", "W", "W", "W", "W", "W", "W", "W", "W", "W", "W", "W", "W", "W", "W", "W", "W", "W", "W", "W", "W", "W", "W", "W", "W", "W", "W", "W", "W", "W", "W", "W", "W", "W", "W", "W", "W", "W", "W", "W", "W", "W", "W", "W", "W", "W", "W", "W"], "cell": [[9.5064, 0.0, 0.0], [0.0, 7.085652, 0.0], [0.0, 3.306638, 20.520443]], "positions": [[4.026262, 3.568161, 15.557306], [0.780647, 8.03832, 16.842283], [2.36563, 5.684486, 16.621961], [0.760333, 3.569263, 18.217311], [2.339342, 8.589787, 18.882964], [0.771851, 6.414717, 19.375908], [2.328171, 4.343309, 20.097117], [0.768207, 5.962327, 0.423462], [2.352014, 3.863971, 1.106689], [0.770218, 1.740297, 1.654803], [2.345568, 6.667884, 2.479125], [0.774393, 4.566709, 3.417025], [2.363785, 2.212185, 3.73265], [8.738709, 6.81029, 5.013136], [2.371451, 8.446659, 14.805055], [0.791351, 6.268705, 14.270256], [2.368942, 4.20484, 13.539557], [0.794126, 9.164946, 12.770511], [2.375754, 7.008949, 12.077842], [0.792556, 4.890963, 11.391237], [2.374718, 2.776378, 10.639157], [0.793465, 7.720321, 9.971651], [2.374348, 5.591277, 9.234304], [0.792169, 3.48131, 8.516902], [2.377845, 1.330089, 7.856923], [0.797148, 6.283492, 7.128736], [2.374818, 4.199665, 6.300103], [0.792004, 2.036168, 5.80022], [7.103707, 3.568161, 15.557306], [3.933631, 8.083682, 16.838241], [5.527593, 5.734366, 17.19762], [3.897478, 3.638673, 18.085853], [5.523418, 8.584645, 18.881506], [3.930114, 6.428907, 19.409401], [5.521407, 4.343719, 20.126612], [3.934519, 5.964568, 0.417461], [5.525051, 3.871643, 1.124007], [3.938831, 1.74016, 1.66245], [5.513533, 6.665711, 2.485935], [3.942522, 4.56938, 3.431771], [5.533847, 2.2112, 3.734218], [2.391261, 6.81029, 5.013136], [5.545204, 8.41635, 14.792574], [3.958817, 6.277094, 14.258941], [5.550348, 4.201506, 13.46108], [3.958395, 9.153361, 12.739041], [5.545369, 7.007546, 12.066429], [3.953122, 4.890439, 11.372932], [5.546665, 2.773707, 10.629122], [3.961528, 7.716322, 9.963914], [5.545756, 5.589506, 9.228588], [3.959322, 3.480192, 8.51462], [5.547326, 1.328878, 7.85435], [3.964446, 6.280631, 7.1231], [5.544551, 4.198127, 6.298364], [3.959439, 2.034291, 5.800233], [0.811785, 3.562836, 15.813614], [7.134062, 8.083682, 16.838241], [8.689555, 5.684486, 16.621961], [7.129587, 3.638673, 18.085853], [8.707494, 8.589787, 18.882964], [7.119987, 6.428907, 19.409401], [8.714642, 4.343309, 20.097117], [7.108294, 5.964568, 0.417461], [8.698087, 3.863971, 1.106689], [7.108004, 1.74016, 1.66245], [8.681497, 6.667884, 2.479125], [7.112663, 4.56938, 3.431771], [8.703908, 2.212185, 3.73265], [5.564985, 6.812966, 5.016728], [8.718956, 8.446659, 14.805055], [7.130284, 6.277094, 14.258941], [8.731753, 4.20484, 13.539557], [7.136256, 9.153361, 12.739041], [8.714983, 7.008949, 12.077842], [7.138389, 4.890439, 11.372932], [8.718611, 2.776378, 10.639157], [7.131801, 7.716322, 9.963914], [8.717163, 5.591277, 9.234304], [7.131415, 3.480192, 8.51462], [8.716806, 1.330089, 7.856923], [7.136249, 6.280631, 7.1231], [8.714283, 4.199665, 6.300103], [7.130968, 2.034291, 5.800233]]}, "relaxed_by_dft_angstrom": {"symbols": ["W", "W", "W", "Fe", "W", "W", "W", "W", "W", "W", "W", "W", "W", "W", "W", "W", "W", "W", "W", "W", "W", "W", "W", "W", "W", "W", "W", "W", "W", "W", "W", "W", "W", "W", "W", "W", "W", "W", "W", "W", "W", "W", "W", "W", "W", "W", "W", "W", "W", "W", "W", "W", "W", "W", "W", "W", "W", "W", "W", "W", "W", "W", "W", "W", "W", "W", "W", "W", "W", "W", "W", "W", "W", "W", "W", "W", "W", "W", "W", "W", "W", "W", "W", "W"], "cell": [[9.5064, 0.0, 0.0], [0.0, 7.085652, 0.0], [0.0, 3.306638, 20.520443]], "positions": [[4.065163, 3.579741, 15.569891], [0.76, 7.972967, 16.856718], [2.391875, 5.661926, 16.500217], [0.716661, 3.572751, 18.152483], [2.288173, 8.559514, 18.894501], [0.707413, 6.393034, 19.433259], [2.263881, 4.326434, 20.125788], [0.688038, 5.948657, 0.42848], [2.279388, 3.840422, 1.124869], [0.697064, 1.704433, 1.680918], [2.218139, 6.644368, 2.48987], [0.726985, 4.536675, 3.416639], [2.337977, 2.203597, 3.746783], [8.8771, 6.816946, 5.002616], [2.388606, 8.48231, 14.795865], [0.811615, 6.301349, 14.258189], [2.399934, 4.220233, 13.511514], [0.824355, 9.170672, 12.751098], [2.411368, 7.025604, 12.073215], [0.830696, 4.911484, 11.378411], [2.415833, 2.793971, 10.632933], [0.835179, 7.736144, 9.96463], [2.415024, 5.608645, 9.23067], [0.833718, 3.500169, 8.514524], [2.427458, 1.347611, 7.858977], [0.866513, 6.299953, 7.129434], [2.409766, 4.218729, 6.297388], [0.829251, 2.049031, 5.80928], [7.170529, 3.578132, 15.548347], [3.912905, 8.097387, 16.854011], [5.496988, 5.715967, 17.220376], [3.839094, 3.616498, 18.115317], [5.459833, 8.55406, 18.901719], [3.873145, 6.410124, 19.429224], [5.445585, 4.318803, 20.152552], [3.855145, 5.937134, 0.441111], [5.455404, 3.846935, 1.137239], [3.864732, 1.711391, 1.682506], [5.38389, 6.639916, 2.504363], [3.895005, 4.531601, 3.441115], [5.511887, 2.206712, 3.748553], [2.549637, 6.808622, 5.002041], [5.566449, 8.456231, 14.802427], [3.978627, 6.317585, 14.260364], [5.581219, 4.225481, 13.471831], [3.991493, 9.169699, 12.740917], [5.579208, 7.02264, 12.071359], [3.994753, 4.91107, 11.37019], [5.585128, 2.792852, 10.631629], [4.003768, 7.735679, 9.966263], [5.584508, 5.607332, 9.226396], [4.001716, 3.500881, 8.512059], [5.597427, 1.348372, 7.858621], [4.034945, 6.303564, 7.137112], [5.577908, 4.219171, 6.292761], [3.999697, 2.046744, 5.807399], [0.84159, 3.530462, 15.698419], [7.11529, 8.062617, 16.856824], [8.685039, 5.655162, 16.509933], [6.995148, 3.593377, 18.101484], [8.648684, 8.562722, 18.886239], [7.056066, 6.400395, 19.418508], [8.628506, 4.327382, 20.104709], [7.027833, 5.936285, 0.434736], [8.627643, 3.842624, 1.119394], [7.038955, 1.708502, 1.675211], [8.559342, 6.645614, 2.488952], [7.066313, 4.535281, 3.429136], [8.677163, 2.208697, 3.744034], [5.70806, 6.811586, 5.00962], [8.738572, 8.478534, 14.802789], [7.155309, 6.313434, 14.257422], [8.761034, 4.219678, 13.503228], [7.165011, 9.165151, 12.73619], [8.750417, 7.025702, 12.072814], [7.170679, 4.910515, 11.370021], [8.755945, 2.793697, 10.631553], [7.172146, 7.734119, 9.964606], [8.755451, 5.609646, 9.229831], [7.171954, 3.500803, 8.511676], [8.766516, 1.347723, 7.859338], [7.205533, 6.303146, 7.134742], [8.745793, 4.221767, 6.299555], [7.167699, 2.048929, 5.806818]]}}], "run_times": ["r²SCAN equation of state in the DFT code (1 atoms): 12 s on 16 vCPUs (Intel Xeon).", "vibrations with the learned potential PET-OMat (128 atoms): 84 s on 16 vCPUs (AMD EPYC).", "search for sites, and vibrations, with the learned potential PET-OMat, 4 runs (84 to 128 atoms): 105 to 237 s each on 16 vCPUs (AMD EPYC).", "r²SCAN relaxation, 3 runs (84 to 128 atoms): 60 to 281 s each on 16 vCPUs (AMD EPYC, Intel Xeon).", "r²SCAN relaxation, 9 runs (84 to 128 atoms): 114 to 2,451 s each on 60 vCPUs (AMD EPYC, Intel Xeon).", "search for the boundary's structure with the learned potential PET-OMat, 3 runs (84 to 108 atoms): 39 to 58 s each on 16 vCPUs (AMD EPYC, Intel Xeon)."]}